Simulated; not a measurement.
{"material": "Pt in Au at 850 K", "family": "solutes at the grain boundaries of liners, plugs and other chip metals", "design": {"metal": "Au", "solute": "Pt", "kelvin": 850}, "subject": "A solute's segregation to high-angle grain boundaries of a metal", "method": "The DFT code: r²SCAN with PAW at 420 eV and Gaussian smearing of 0.2 eV, extrapolated to none, with spin where the host is Co, and a starting spin on solutes that may keep one. One solute lies in a crystal of 96 to 128 atoms, or at one of three high-angle boundaries in a periodic bicrystal of 80 to 112. The learned potential PET-OMat (or PET-MAD, for Ti, and for O and F in Co, Mo and W) picks up to four sites at each, and DFT relaxes them. The boundaries' widths, the harmonic vibrations and the thermal expansion come from such a potential. White and Coghlan's isotherm combines the sites. Each energy is corrected, from DFT's stress, for the strain that the cell would release if the grain could swell or the boundary widen. The boundary's stiffness is the potential's.", "check_against_measurements": {"summary": "No usable free energy of one solute was found measured in any of these metals, so the checks are on others. On fourteen pairs in Cu, Ni, Al, Pt and Nb, the change between two solutes was 0.28 eV off, against 0.46 for predicting no change, and on ten in Fe it was 0.55 against 0.35, mostly since P and S were 1.1 and 0.7 eV too strong, with nearly every large change in the right direction. The measured values were about 0.6 of ours, so the error grows with the strength. Four pairs in hcp metals were checked, which is too few for a verdict. Ca and Y in Mg (−0.37 and −0.25 eV) were near the −0.32 and −0.27 that we derived from single boundaries' profiles (Mouhib 2024, whose own value from the peak is about −0.16, and Robson 2016). Co and Cr in Zr were too strong by 1.2 and 0.5 eV, against tracer diffusion's −0.07 and 0 (Corvalán Moya 2007), and the cause is unchecked. In an as-grown Ru film, which needn't be at equilibrium, one impurity that segregates in our calculation wasn't enriched at the boundaries (Wang and co-workers). Nothing checks the deepest site or the added volume, and the clean boundaries' energies, which the reports print, failed a check against hot metals, by threefold in W and Mo.", "properties": {"free energy of segregation to the boundaries": {"bar": "unchecked", "least_change_taken_as_resolved": "0.7 eV"}}, "failed": {"a clean boundary's energy": "an error in a change of 0.60 in the logarithm, against a bar of 0.30 and 0.50 for predicting no change"}}, "limits": "Three ordered boundaries stand for a polycrystal's. The sites fill independently, so solutes neither attract nor repel one another, beyond their own images 5 to 10 Å away. Whether the solute would dissolve or precipitate isn't tested. A site is set aside if the boundary rebuilds around it and stays so without the solute. In the small cell one grain can slide about 1 Å towards a solute. Such sites are kept, and their number is rough. A solute with no preference comes out near −0.05 eV, since the sites that are counted can make several monolayers. The boundaries in Ti, hcp Co and Au include twins or other boundaries of low energy, since some that are more general rebuild in the potential. r²SCAN in the DFT code gives hcp Co a fault of −75 mJ/m², against a measured 27 (Korner 1983), and magnetises Pd, which is held nonmagnetic here. The causes are unchecked. A solute with spin starts from one state in each cell, and no lower one is sought. In test cells of non-magnetic metals, of which only Cu's had a grain boundary, other starts lowered none by more than 0.13 eV, except Co in Au (0.7 eV). At the twist boundaries of Ti and hcp Co, the k-mesh lacks some of the cell's symmetry along its long axis, which the DFT code may warn of. The effect wasn't measured.", "values": [{"property": "volume that one dissolved atom adds", "value": -2.632, "unit": "Å³"}, {"property": "free energy of segregation to the boundaries", "value": -0.097, "unit": "eV"}, {"property": "segregation energy at the deepest site that was calculated", "value": -0.005, "unit": "eV"}], "free_energy_of_segregation_eV_by_kelvin": {"400": -0.008, "500": -0.02, "600": -0.035, "700": -0.054, "800": -0.081, "900": -0.116}, "report": "Au is fcc here, with a = 4.124 Å and a bulk modulus of 153 GPa.\nIn the grain, Pt (in place of one Au, 12 neighbours at 2.89 Å and the next at 4.13) changes the volume by -2.63 Å³, or -15% of one Au atom's. The learned potential PET-OMat relaxed that cell, and r²SCAN's forces on it were too small to ask for a further step.\nThe energy to move one Pt from the grain to each site, without vibrations, so that a negative one attracts it. The learned potential PET-OMat picked and first relaxed these sites, and r²SCAN in the DFT code relaxed them further wherever its forces asked for that. A site's number names a place in that clean boundary, and is the same for every solute in this metal. Its count can take in other sites that are nearly alike.\n  Σ9(221) tilt, clean 0.28 J/m² at 0 K:\n    -0.01 eV, counted as 7.8 sites/nm² (in place of one Au, 0.0 Å from site 9, with like sites only 2.92 Å apart, 12 neighbours at 2.83–2.93 Å and the next at 4.08)\n    +0.04 eV, counted as 3.9 sites/nm² (in place of one Au, 0.0 Å from site 8, with like sites only 2.91 Å apart, 12 neighbours at 2.87–3.02 Å and the next at 4.05)\n    +0.10 eV, counted as 3.9 sites/nm² (in place of one Au, 0.0 Å from site 10, with like sites only 2.92 Å apart, 12 neighbours at 2.83–2.97 Å and the next at 4.09)\n  Σ11(113) tilt, clean 0.12 J/m² at 0 K:\n    +0.03 eV, counted as 21.3 sites/nm² (in place of one Au, 0.0 Å from site 4, with like sites only 2.86 Å apart, 12 neighbours at 2.85–2.98 Å and the next at 4.02)\n    +0.10 eV, counted as 14.2 sites/nm² (in place of one Au, 0.0 Å from site 1, with like sites only 2.75 Å apart, 11 neighbours at 2.73–2.95 Å and the next at 4.04)\n    +0.14 eV, counted as 7.1 sites/nm² (in place of one Au, 0.0 Å from site 3, with like sites only 2.92 Å apart, 12 neighbours at 2.90–2.98 Å and the next at 4.19)\n  Σ5(100) twist, clean 0.32 J/m² at 0 K:\n    +0.01 eV, counted as 4.7 sites/nm² (in place of one Au, 0.0 Å from site 5, 12 neighbours at 2.84–2.91 Å and the next at 4.07)\n    +0.04 eV, counted as 18.8 sites/nm² (in place of one Au, 0.0 Å from site 4, with like sites only 2.85 Å apart, 12 neighbours at 2.84–3.08 Å and the next at 4.10)\n    +0.11 eV, counted as 18.8 sites/nm² (in place of one Au, 0.1 Å from site 1, with like sites only 2.70 Å apart, 10 neighbours at 2.68–2.94 Å and the next at 3.83)\n    +0.66 eV, counted as 9.4 sites/nm² (interstitial, 10 neighbours at 2.64–3.12 Å and the next at 3.72)\nTo the three boundaries together, at 850 K and a quarter of a monolayer, the free energy of segregation is -0.10 eV. It would be -0.02 without the vibrations and thermal expansion, which are the learned potential's, on the structures that it relaxed.", "cells": [{"cell": "clean grain", "dft_version": "0.2.0", "k_mesh": [6, 6, 6], "energy_eV": -1421658.4147126144, "stress_GPa": [[-0.0061, 0.0, 0.0], [0.0, -0.0061, 0.0], [0.0, 0.0, -0.0061]], "total_site_moment_bohr_magnetons": 0.0, "start_made_by": "the ideal lattice", "start_angstrom": {"symbols": ["Au", "Au", "Au", "Au", "Au", "Au", "Au", "Au", "Au", "Au", "Au", "Au", "Au", "Au", "Au", "Au", "Au", "Au", "Au", "Au", "Au", "Au", "Au", "Au", "Au", "Au", "Au", "Au", "Au", "Au", "Au", "Au", "Au", "Au", "Au", "Au", "Au", "Au", "Au", "Au", "Au", "Au", "Au", "Au", "Au", "Au", "Au", "Au", "Au", "Au", "Au", "Au", "Au", "Au", "Au", "Au", "Au", "Au", "Au", "Au", "Au", "Au", "Au", "Au", "Au", "Au", "Au", "Au", "Au", "Au", "Au", "Au", "Au", "Au", "Au", "Au", "Au", "Au", "Au", "Au", "Au", "Au", "Au", "Au", "Au", "Au", "Au", "Au", "Au", "Au", "Au", "Au", "Au", "Au", "Au", "Au", "Au", "Au", "Au", "Au", "Au", "Au", "Au", "Au", "Au", "Au", "Au", "Au"], "cell": [[12.3729, 0.0, 0.0], [0.0, 12.3729, 0.0], [0.0, 0.0, 12.3729]], "positions": [[0.0, 0.0, 0.0], [0.0, 2.06215, 2.06215], [2.06215, 0.0, 2.06215], [2.06215, 2.06215, 0.0], [0.0, 0.0, 4.1243], [0.0, 2.06215, 6.18645], [2.06215, 0.0, 6.18645], [2.06215, 2.06215, 4.1243], [0.0, 0.0, 8.2486], [0.0, 2.06215, 10.31075], [2.06215, 0.0, 10.31075], [2.06215, 2.06215, 8.2486], [0.0, 4.1243, 0.0], [0.0, 6.18645, 2.06215], [2.06215, 4.1243, 2.06215], [2.06215, 6.18645, 0.0], [0.0, 4.1243, 4.1243], [0.0, 6.18645, 6.18645], [2.06215, 4.1243, 6.18645], [2.06215, 6.18645, 4.1243], [0.0, 4.1243, 8.2486], [0.0, 6.18645, 10.31075], [2.06215, 4.1243, 10.31075], [2.06215, 6.18645, 8.2486], [0.0, 8.2486, 0.0], [0.0, 10.31075, 2.06215], [2.06215, 8.2486, 2.06215], [2.06215, 10.31075, 0.0], [0.0, 8.2486, 4.1243], [0.0, 10.31075, 6.18645], [2.06215, 8.2486, 6.18645], [2.06215, 10.31075, 4.1243], [0.0, 8.2486, 8.2486], [0.0, 10.31075, 10.31075], [2.06215, 8.2486, 10.31075], [2.06215, 10.31075, 8.2486], [4.1243, 0.0, 0.0], [4.1243, 2.06215, 2.06215], [6.18645, 0.0, 2.06215], [6.18645, 2.06215, 0.0], [4.1243, 0.0, 4.1243], [4.1243, 2.06215, 6.18645], [6.18645, 0.0, 6.18645], [6.18645, 2.06215, 4.1243], [4.1243, 0.0, 8.2486], [4.1243, 2.06215, 10.31075], [6.18645, 0.0, 10.31075], [6.18645, 2.06215, 8.2486], [4.1243, 4.1243, 0.0], [4.1243, 6.18645, 2.06215], [6.18645, 4.1243, 2.06215], [6.18645, 6.18645, 0.0], [4.1243, 4.1243, 4.1243], [4.1243, 6.18645, 6.18645], [6.18645, 4.1243, 6.18645], [6.18645, 6.18645, 4.1243], [4.1243, 4.1243, 8.2486], [4.1243, 6.18645, 10.31075], [6.18645, 4.1243, 10.31075], [6.18645, 6.18645, 8.2486], [4.1243, 8.2486, 0.0], [4.1243, 10.31075, 2.06215], [6.18645, 8.2486, 2.06215], [6.18645, 10.31075, 0.0], [4.1243, 8.2486, 4.1243], [4.1243, 10.31075, 6.18645], [6.18645, 8.2486, 6.18645], [6.18645, 10.31075, 4.1243], [4.1243, 8.2486, 8.2486], [4.1243, 10.31075, 10.31075], [6.18645, 8.2486, 10.31075], [6.18645, 10.31075, 8.2486], [8.2486, 0.0, 0.0], [8.2486, 2.06215, 2.06215], [10.31075, 0.0, 2.06215], [10.31075, 2.06215, 0.0], [8.2486, 0.0, 4.1243], [8.2486, 2.06215, 6.18645], [10.31075, 0.0, 6.18645], [10.31075, 2.06215, 4.1243], [8.2486, 0.0, 8.2486], [8.2486, 2.06215, 10.31075], [10.31075, 0.0, 10.31075], [10.31075, 2.06215, 8.2486], [8.2486, 4.1243, 0.0], [8.2486, 6.18645, 2.06215], [10.31075, 4.1243, 2.06215], [10.31075, 6.18645, 0.0], [8.2486, 4.1243, 4.1243], [8.2486, 6.18645, 6.18645], [10.31075, 4.1243, 6.18645], [10.31075, 6.18645, 4.1243], [8.2486, 4.1243, 8.2486], [8.2486, 6.18645, 10.31075], [10.31075, 4.1243, 10.31075], [10.31075, 6.18645, 8.2486], [8.2486, 8.2486, 0.0], [8.2486, 10.31075, 2.06215], [10.31075, 8.2486, 2.06215], [10.31075, 10.31075, 0.0], [8.2486, 8.2486, 4.1243], [8.2486, 10.31075, 6.18645], [10.31075, 8.2486, 6.18645], [10.31075, 10.31075, 4.1243], [8.2486, 8.2486, 8.2486], [8.2486, 10.31075, 10.31075], [10.31075, 8.2486, 10.31075], [10.31075, 10.31075, 8.2486]]}, "relaxed_by_dft_angstrom": {"symbols": ["Au", "Au", "Au", "Au", "Au", "Au", "Au", "Au", "Au", "Au", "Au", "Au", "Au", "Au", "Au", "Au", "Au", "Au", "Au", "Au", "Au", "Au", "Au", "Au", "Au", "Au", "Au", "Au", "Au", "Au", "Au", "Au", "Au", "Au", "Au", "Au", "Au", "Au", "Au", "Au", "Au", "Au", "Au", "Au", "Au", "Au", "Au", "Au", "Au", "Au", "Au", "Au", "Au", "Au", "Au", "Au", "Au", "Au", "Au", "Au", "Au", "Au", "Au", "Au", "Au", "Au", "Au", "Au", "Au", "Au", "Au", "Au", "Au", "Au", "Au", "Au", "Au", "Au", "Au", "Au", "Au", "Au", "Au", "Au", "Au", "Au", "Au", "Au", "Au", "Au", "Au", "Au", "Au", "Au", "Au", "Au", "Au", "Au", "Au", "Au", "Au", "Au", "Au", "Au", "Au", "Au", "Au", "Au"], "cell": [[12.3729, 0.0, 0.0], [0.0, 12.3729, 0.0], [0.0, 0.0, 12.3729]], "positions": [[0.0, 0.0, 0.0], [0.0, 2.06215, 2.06215], [2.06215, 0.0, 2.06215], [2.06215, 2.06215, 0.0], [0.0, 0.0, 4.1243], [0.0, 2.06215, 6.18645], [2.06215, 0.0, 6.18645], [2.06215, 2.06215, 4.1243], [0.0, 0.0, 8.2486], [0.0, 2.06215, 10.31075], [2.06215, 0.0, 10.31075], [2.06215, 2.06215, 8.2486], [0.0, 4.1243, 0.0], [0.0, 6.18645, 2.06215], [2.06215, 4.1243, 2.06215], [2.06215, 6.18645, 0.0], [0.0, 4.1243, 4.1243], [0.0, 6.18645, 6.18645], [2.06215, 4.1243, 6.18645], [2.06215, 6.18645, 4.1243], [0.0, 4.1243, 8.2486], [0.0, 6.18645, 10.31075], [2.06215, 4.1243, 10.31075], [2.06215, 6.18645, 8.2486], [0.0, 8.2486, 0.0], [0.0, 10.31075, 2.06215], [2.06215, 8.2486, 2.06215], [2.06215, 10.31075, 0.0], [0.0, 8.2486, 4.1243], [0.0, 10.31075, 6.18645], [2.06215, 8.2486, 6.18645], [2.06215, 10.31075, 4.1243], [0.0, 8.2486, 8.2486], [0.0, 10.31075, 10.31075], [2.06215, 8.2486, 10.31075], [2.06215, 10.31075, 8.2486], [4.1243, 0.0, 0.0], [4.1243, 2.06215, 2.06215], [6.18645, 0.0, 2.06215], [6.18645, 2.06215, 0.0], [4.1243, 0.0, 4.1243], [4.1243, 2.06215, 6.18645], [6.18645, 0.0, 6.18645], [6.18645, 2.06215, 4.1243], [4.1243, 0.0, 8.2486], [4.1243, 2.06215, 10.31075], [6.18645, 0.0, 10.31075], [6.18645, 2.06215, 8.2486], [4.1243, 4.1243, 0.0], [4.1243, 6.18645, 2.06215], [6.18645, 4.1243, 2.06215], [6.18645, 6.18645, 0.0], [4.1243, 4.1243, 4.1243], [4.1243, 6.18645, 6.18645], [6.18645, 4.1243, 6.18645], [6.18645, 6.18645, 4.1243], [4.1243, 4.1243, 8.2486], [4.1243, 6.18645, 10.31075], [6.18645, 4.1243, 10.31075], [6.18645, 6.18645, 8.2486], [4.1243, 8.2486, 0.0], [4.1243, 10.31075, 2.06215], [6.18645, 8.2486, 2.06215], [6.18645, 10.31075, 0.0], [4.1243, 8.2486, 4.1243], [4.1243, 10.31075, 6.18645], [6.18645, 8.2486, 6.18645], [6.18645, 10.31075, 4.1243], [4.1243, 8.2486, 8.2486], [4.1243, 10.31075, 10.31075], [6.18645, 8.2486, 10.31075], [6.18645, 10.31075, 8.2486], [8.2486, 0.0, 0.0], [8.2486, 2.06215, 2.06215], [10.31075, 0.0, 2.06215], [10.31075, 2.06215, 0.0], [8.2486, 0.0, 4.1243], [8.2486, 2.06215, 6.18645], [10.31075, 0.0, 6.18645], [10.31075, 2.06215, 4.1243], [8.2486, 0.0, 8.2486], [8.2486, 2.06215, 10.31075], [10.31075, 0.0, 10.31075], [10.31075, 2.06215, 8.2486], [8.2486, 4.1243, 0.0], [8.2486, 6.18645, 2.06215], [10.31075, 4.1243, 2.06215], [10.31075, 6.18645, 0.0], [8.2486, 4.1243, 4.1243], [8.2486, 6.18645, 6.18645], [10.31075, 4.1243, 6.18645], [10.31075, 6.18645, 4.1243], [8.2486, 4.1243, 8.2486], [8.2486, 6.18645, 10.31075], [10.31075, 4.1243, 10.31075], [10.31075, 6.18645, 8.2486], [8.2486, 8.2486, 0.0], [8.2486, 10.31075, 2.06215], [10.31075, 8.2486, 2.06215], [10.31075, 10.31075, 0.0], [8.2486, 8.2486, 4.1243], [8.2486, 10.31075, 6.18645], [10.31075, 8.2486, 6.18645], [10.31075, 10.31075, 4.1243], [8.2486, 8.2486, 8.2486], [8.2486, 10.31075, 10.31075], [10.31075, 8.2486, 10.31075], [10.31075, 10.31075, 8.2486]]}}, {"cell": "grain with one Pt", "site": "in place of one Au, 12 neighbours at 2.89 Å and the next at 4.13", "energy_from_the_grain_eV": 0.0, "k_mesh": [6, 6, 6], "energy_eV": -1421031.6407704605, "stress_GPa": [[0.2062, -0.0, -0.0], [-0.0, 0.2062, -0.0], [-0.0, -0.0, 0.2062]], "total_site_moment_bohr_magnetons": 0.0, "start_made_by": "relaxation in the learned potential PET-OMat", "start_angstrom": {"symbols": ["Pt", "Au", "Au", "Au", "Au", "Au", "Au", "Au", "Au", "Au", "Au", "Au", "Au", "Au", "Au", "Au", "Au", "Au", "Au", "Au", "Au", "Au", "Au", "Au", "Au", "Au", "Au", "Au", "Au", "Au", "Au", "Au", "Au", "Au", "Au", "Au", "Au", "Au", "Au", "Au", "Au", "Au", "Au", "Au", "Au", "Au", "Au", "Au", "Au", "Au", "Au", "Au", "Au", "Au", "Au", "Au", "Au", "Au", "Au", "Au", "Au", "Au", "Au", "Au", "Au", "Au", "Au", "Au", "Au", "Au", "Au", "Au", "Au", "Au", "Au", "Au", "Au", "Au", "Au", "Au", "Au", "Au", "Au", "Au", "Au", "Au", "Au", "Au", "Au", "Au", "Au", "Au", "Au", "Au", "Au", "Au", "Au", "Au", "Au", "Au", "Au", "Au", "Au", "Au", "Au", "Au", "Au", "Au"], "cell": [[12.3729, 0.0, 0.0], [0.0, 12.3729, 0.0], [0.0, 0.0, 12.3729]], "positions": [[0.001142, 0.002503, 0.005775], [0.001142, 2.04784, 2.051111], [2.046478, 0.002503, 2.051111], [2.046478, 2.04784, 0.005775], [0.001142, 0.002503, 4.139776], [0.001142, 2.06832, 6.192225], [2.066959, 0.002503, 6.192225], [2.060202, 2.061564, 4.126405], [0.001142, 0.002503, 8.244674], [0.001142, 2.04784, 10.333339], [2.046478, 0.002503, 10.333339], [2.060202, 2.061564, 8.258045], [0.001142, 4.136504, 0.005775], [0.001142, 6.188953, 2.071592], [2.060202, 4.123133, 2.064835], [2.066959, 6.188953, 0.005775], [0.001142, 4.11589, 4.119162], [0.001142, 6.188953, 6.192225], [2.061258, 4.126544, 6.192225], [2.061258, 6.188953, 4.129816], [0.001142, 4.11589, 8.265288], [0.001142, 6.188953, 10.312858], [2.060202, 4.123133, 10.319615], [2.061258, 6.188953, 8.254635], [0.001142, 8.241402, 0.005775], [0.001142, 10.330067, 2.051111], [2.060202, 8.254774, 2.064835], [2.046478, 10.330067, 0.005775], [0.001142, 8.262016, 4.119162], [0.001142, 10.309586, 6.192225], [2.061258, 8.251363, 6.192225], [2.060202, 10.316343, 4.126405], [0.001142, 8.262016, 8.265288], [0.001142, 10.330067, 10.333339], [2.060202, 8.254774, 10.319615], [2.060202, 10.316343, 8.258045], [4.135142, 0.002503, 0.005775], [4.121771, 2.061564, 2.064835], [6.187592, 0.002503, 2.071592], [6.187592, 2.06832, 0.005775], [4.114529, 0.002503, 4.119162], [4.125182, 2.06262, 6.192225], [6.187592, 0.002503, 6.192225], [6.187592, 2.06262, 4.129816], [4.114529, 0.002503, 8.265288], [4.121771, 2.061564, 10.319615], [6.187592, 0.002503, 10.312858], [6.187592, 2.06262, 8.254635], [4.114529, 4.11589, 0.005775], [4.125182, 6.188953, 2.065892], [6.187592, 4.126544, 2.065892], [6.187592, 6.188953, 0.005775], [4.123678, 4.12504, 4.128312], [4.124649, 6.188953, 6.192225], [6.187592, 4.126011, 6.192225], [6.187592, 6.188953, 4.129283], [4.123678, 4.12504, 8.256139], [4.125182, 6.188953, 10.318558], [6.187592, 4.126544, 10.318558], [6.187592, 6.188953, 8.255168], [4.114529, 8.262016, 0.005775], [4.121771, 10.316343, 2.064835], [6.187592, 8.251363, 2.065892], [6.187592, 10.309586, 0.005775], [4.123678, 8.252867, 4.128312], [4.125182, 10.315286, 6.192225], [6.187592, 8.251896, 6.192225], [6.187592, 10.315286, 4.129816], [4.123678, 8.252867, 8.256139], [4.121771, 10.316343, 10.319615], [6.187592, 8.251363, 10.318558], [6.187592, 10.315286, 8.254635], [8.240041, 0.002503, 0.005775], [8.253412, 2.061564, 2.064835], [10.328705, 0.002503, 2.051111], [10.328705, 2.04784, 0.005775], [8.260654, 0.002503, 4.119162], [8.250001, 2.06262, 6.192225], [10.308225, 0.002503, 6.192225], [10.314981, 2.061564, 4.126405], [8.260654, 0.002503, 8.265288], [8.253412, 2.061564, 10.319615], [10.328705, 0.002503, 10.333339], [10.314981, 2.061564, 8.258045], [8.260654, 4.11589, 0.005775], [8.250001, 6.188953, 2.065892], [10.314981, 4.123133, 2.064835], [10.308225, 6.188953, 0.005775], [8.251505, 4.12504, 4.128312], [8.250534, 6.188953, 6.192225], [10.313925, 4.126544, 6.192225], [10.313925, 6.188953, 4.129816], [8.251505, 4.12504, 8.256139], [8.250001, 6.188953, 10.318558], [10.314981, 4.123133, 10.319615], [10.313925, 6.188953, 8.254635], [8.260654, 8.262016, 0.005775], [8.253412, 10.316343, 2.064835], [10.314981, 8.254774, 2.064835], [10.328705, 10.330067, 0.005775], [8.251505, 8.252867, 4.128312], [8.250001, 10.315286, 6.192225], [10.313925, 8.251363, 6.192225], [10.314981, 10.316343, 4.126405], [8.251505, 8.252867, 8.256139], [8.253412, 10.316343, 10.319615], [10.314981, 8.254774, 10.319615], [10.314981, 10.316343, 8.258045]]}, "relaxed_by_dft_angstrom": {"symbols": ["Pt", "Au", "Au", "Au", "Au", "Au", "Au", "Au", "Au", "Au", "Au", "Au", "Au", "Au", "Au", "Au", "Au", "Au", "Au", "Au", "Au", "Au", "Au", "Au", "Au", "Au", "Au", "Au", "Au", "Au", "Au", "Au", "Au", "Au", "Au", "Au", "Au", "Au", "Au", "Au", "Au", "Au", "Au", "Au", "Au", "Au", "Au", "Au", "Au", "Au", "Au", "Au", "Au", "Au", "Au", "Au", "Au", "Au", "Au", "Au", "Au", "Au", "Au", "Au", "Au", "Au", "Au", "Au", "Au", "Au", "Au", "Au", "Au", "Au", "Au", "Au", "Au", "Au", "Au", "Au", "Au", "Au", "Au", "Au", "Au", "Au", "Au", "Au", "Au", "Au", "Au", "Au", "Au", "Au", "Au", "Au", "Au", "Au", "Au", "Au", "Au", "Au", "Au", "Au", "Au", "Au", "Au", "Au"], "cell": [[12.3729, 0.0, 0.0], [0.0, 12.3729, 0.0], [0.0, 0.0, 12.3729]], "positions": [[0.001142, 0.002503, 0.005775], [0.001142, 2.04784, 2.051111], [2.046478, 0.002503, 2.051111], [2.046478, 2.04784, 0.005775], [0.001142, 0.002503, 4.139776], [0.001142, 2.06832, 6.192225], [2.066959, 0.002503, 6.192225], [2.060202, 2.061564, 4.126405], [0.001142, 0.002503, 8.244674], [0.001142, 2.04784, 10.333339], [2.046478, 0.002503, 10.333339], [2.060202, 2.061564, 8.258045], [0.001142, 4.136504, 0.005775], [0.001142, 6.188953, 2.071592], [2.060202, 4.123133, 2.064835], [2.066959, 6.188953, 0.005775], [0.001142, 4.11589, 4.119162], [0.001142, 6.188953, 6.192225], [2.061259, 4.126544, 6.192225], [2.061259, 6.188953, 4.129816], [0.001142, 4.11589, 8.265288], [0.001142, 6.188953, 10.312858], [2.060202, 4.123133, 10.319615], [2.061259, 6.188953, 8.254635], [0.001142, 8.241402, 0.005775], [0.001142, 10.330067, 2.051111], [2.060202, 8.254774, 2.064835], [2.046478, 10.330067, 0.005775], [0.001142, 8.262016, 4.119162], [0.001142, 10.309586, 6.192225], [2.061259, 8.251363, 6.192225], [2.060202, 10.316343, 4.126405], [0.001142, 8.262016, 8.265288], [0.001142, 10.330067, 10.333339], [2.060202, 8.254774, 10.319615], [2.060202, 10.316343, 8.258045], [4.135143, 0.002503, 0.005775], [4.121771, 2.061564, 2.064835], [6.187592, 0.002503, 2.071592], [6.187592, 2.06832, 0.005775], [4.114529, 0.002503, 4.119162], [4.125182, 2.06262, 6.192225], [6.187592, 0.002503, 6.192225], [6.187592, 2.06262, 4.129816], [4.114529, 0.002503, 8.265288], [4.121771, 2.061564, 10.319615], [6.187592, 0.002503, 10.312858], [6.187592, 2.06262, 8.254635], [4.114529, 4.11589, 0.005775], [4.125182, 6.188953, 2.065892], [6.187592, 4.126544, 2.065892], [6.187592, 6.188953, 0.005775], [4.123678, 4.12504, 4.128312], [4.124649, 6.188953, 6.192225], [6.187592, 4.126011, 6.192225], [6.187592, 6.188953, 4.129283], [4.123678, 4.12504, 8.256139], [4.125182, 6.188953, 10.318558], [6.187592, 4.126544, 10.318558], [6.187592, 6.188953, 8.255168], [4.114529, 8.262016, 0.005775], [4.121771, 10.316343, 2.064835], [6.187592, 8.251363, 2.065892], [6.187592, 10.309586, 0.005775], [4.123678, 8.252867, 4.128312], [4.125182, 10.315286, 6.192225], [6.187592, 8.251896, 6.192225], [6.187592, 10.315286, 4.129816], [4.123678, 8.252867, 8.256139], [4.121771, 10.316343, 10.319615], [6.187592, 8.251363, 10.318558], [6.187592, 10.315286, 8.254635], [8.240041, 0.002503, 0.005775], [8.253412, 2.061564, 2.064835], [10.328705, 0.002503, 2.051111], [10.328705, 2.04784, 0.005775], [8.260655, 0.002503, 4.119162], [8.250001, 2.06262, 6.192225], [10.308225, 0.002503, 6.192225], [10.314981, 2.061564, 4.126405], [8.260655, 0.002503, 8.265288], [8.253412, 2.061564, 10.319615], [10.328705, 0.002503, 10.333339], [10.314981, 2.061564, 8.258045], [8.260655, 4.11589, 0.005775], [8.250001, 6.188953, 2.065892], [10.314981, 4.123133, 2.064835], [10.308225, 6.188953, 0.005775], [8.251505, 4.12504, 4.128312], [8.250534, 6.188953, 6.192225], [10.313925, 4.126544, 6.192225], [10.313925, 6.188953, 4.129816], [8.251505, 4.12504, 8.256139], [8.250001, 6.188953, 10.318558], [10.314981, 4.123133, 10.319615], [10.313925, 6.188953, 8.254635], [8.260655, 8.262016, 0.005775], [8.253412, 10.316343, 2.064835], [10.314981, 8.254774, 2.064835], [10.328705, 10.330067, 0.005775], [8.251505, 8.252867, 4.128312], [8.250001, 10.315286, 6.192225], [10.313925, 8.251363, 6.192225], [10.314981, 10.316343, 4.126405], [8.251505, 8.252867, 8.256139], [8.253412, 10.316343, 10.319615], [10.314981, 8.254774, 10.319615], [10.314981, 10.316343, 8.258045]]}}, {"cell": "clean Σ9(221) tilt boundary", "k_mesh": [4, 4, 2], "energy_eV": -1263693.6479817806, "stress_GPa": [[1.8215, -0.0, -0.0], [-0.0, 0.8446, -0.0224], [-0.0, -0.0224, 0.1522]], "total_site_moment_bohr_magnetons": 0.0, "start_made_by": "relaxation in the learned potential PET-OMat", "start_angstrom": {"symbols": ["Au", "Au", "Au", "Au", "Au", "Au", "Au", "Au", "Au", "Au", "Au", "Au", "Au", "Au", "Au", "Au", "Au", "Au", "Au", "Au", "Au", "Au", "Au", "Au", "Au", "Au", "Au", "Au", "Au", "Au", "Au", "Au", "Au", "Au", "Au", "Au", "Au", "Au", "Au", "Au", "Au", "Au", "Au", "Au", "Au", "Au", "Au", "Au", "Au", "Au", "Au", "Au", "Au", "Au", "Au", "Au", "Au", "Au", "Au", "Au", "Au", "Au", "Au", "Au", "Au", "Au", "Au", "Au", "Au", "Au", "Au", "Au", "Au", "Au", "Au", "Au", "Au", "Au", "Au", "Au", "Au", "Au", "Au", "Au", "Au", "Au", "Au", "Au", "Au", "Au", "Au", "Au", "Au", "Au", "Au", "Au"], "cell": [[8.748961, -0.0, -0.0], [-0.0, 8.748961, -0.0], [-0.0, 0.874896, 22.723757]], "positions": [[0.733412, 8.960013, 17.651786], [2.191572, 2.654693, 18.190773], [0.733412, 5.008933, 18.8799], [2.191572, 7.443583, 19.701152], [0.733412, 1.157521, 20.371398], [2.191572, 3.588873, 20.951993], [0.733412, 5.997183, 21.730097], [2.191572, 8.419217, 22.417087], [0.733412, 1.274692, 0.333305], [2.191572, 3.696726, 1.020296], [0.733412, 6.105035, 1.798399], [2.191572, 8.536388, 2.378995], [0.733412, 2.250326, 3.049241], [2.191572, 4.684976, 3.870492], [0.733412, 7.039216, 4.559619], [2.191572, 0.733896, 5.098607], [2.191572, 6.579051, 16.989356], [0.733412, 2.227644, 15.759791], [2.191572, 4.598527, 15.063931], [0.733412, 7.06246, 14.569688], [2.191572, 0.665099, 13.858661], [0.733412, 3.07793, 13.030464], [2.191572, 5.591557, 12.386317], [0.733412, 8.031318, 11.790418], [2.191572, 1.662591, 10.959975], [0.733412, 4.102352, 10.364076], [2.191572, 6.615979, 9.719929], [0.733412, 9.02881, 8.891731], [2.191572, 2.631449, 8.180705], [0.733412, 5.095382, 7.686462], [2.191572, 7.466265, 6.990602], [0.733412, 3.114858, 5.761037], [3.649732, 8.960013, 17.651786], [5.107893, 2.654693, 18.190773], [3.649732, 5.008933, 18.8799], [5.107893, 7.443583, 19.701152], [3.649732, 1.157521, 20.371398], [5.107893, 3.588873, 20.951993], [3.649732, 5.997183, 21.730097], [5.107893, 8.419217, 22.417087], [3.649732, 1.274692, 0.333305], [5.107893, 3.696726, 1.020296], [3.649732, 6.105035, 1.798399], [5.107893, 8.536388, 2.378995], [3.649732, 2.250326, 3.049241], [5.107893, 4.684976, 3.870492], [3.649732, 7.039216, 4.559619], [5.107893, 0.733896, 5.098607], [5.107893, 6.579051, 16.989356], [3.649732, 2.227644, 15.759791], [5.107893, 4.598527, 15.063931], [3.649732, 7.06246, 14.569688], [5.107893, 0.665099, 13.858661], [3.649732, 3.07793, 13.030464], [5.107893, 5.591557, 12.386317], [3.649732, 8.031318, 11.790418], [5.107893, 1.662591, 10.959975], [3.649732, 4.102352, 10.364076], [5.107893, 6.615979, 9.719929], [3.649732, 9.02881, 8.891731], [5.107893, 2.631449, 8.180705], [3.649732, 5.095382, 7.686462], [5.107893, 7.466265, 6.990602], [3.649732, 3.114858, 5.761037], [6.566053, 8.960013, 17.651786], [8.024213, 2.654693, 18.190773], [6.566053, 5.008933, 18.8799], [8.024213, 7.443583, 19.701152], [6.566053, 1.157521, 20.371398], [8.024213, 3.588873, 20.951993], [6.566053, 5.997183, 21.730097], [8.024213, 8.419217, 22.417087], [6.566053, 1.274692, 0.333305], [8.024213, 3.696726, 1.020296], [6.566053, 6.105035, 1.798399], [8.024213, 8.536388, 2.378995], [6.566053, 2.250326, 3.049241], [8.024213, 4.684976, 3.870492], [6.566053, 7.039216, 4.559619], [8.024213, 0.733896, 5.098607], [8.024213, 6.579051, 16.989356], [6.566053, 2.227644, 15.759791], [8.024213, 4.598527, 15.063931], [6.566053, 7.06246, 14.569688], [8.024213, 0.665099, 13.858661], [6.566053, 3.07793, 13.030464], [8.024213, 5.591557, 12.386317], [6.566053, 8.031318, 11.790418], [8.024213, 1.662591, 10.959975], [6.566053, 4.102352, 10.364076], [8.024213, 6.615979, 9.719929], [6.566053, 9.02881, 8.891731], [8.024213, 2.631449, 8.180705], [6.566053, 5.095382, 7.686462], [8.024213, 7.466265, 6.990602], [6.566053, 3.114858, 5.761037]]}, "relaxed_by_dft_angstrom": {"symbols": ["Au", "Au", "Au", "Au", "Au", "Au", "Au", "Au", "Au", "Au", "Au", "Au", "Au", "Au", "Au", "Au", "Au", "Au", "Au", "Au", "Au", "Au", "Au", "Au", "Au", "Au", "Au", "Au", "Au", "Au", "Au", "Au", "Au", "Au", "Au", "Au", "Au", "Au", "Au", "Au", "Au", "Au", "Au", "Au", "Au", "Au", "Au", "Au", "Au", "Au", "Au", "Au", "Au", "Au", "Au", "Au", "Au", "Au", "Au", "Au", "Au", "Au", "Au", "Au", "Au", "Au", "Au", "Au", "Au", "Au", "Au", "Au", "Au", "Au", "Au", "Au", "Au", "Au", "Au", "Au", "Au", "Au", "Au", "Au", "Au", "Au", "Au", "Au", "Au", "Au", "Au", "Au", "Au", "Au", "Au", "Au"], "cell": [[8.748961, 0.0, 0.0], [0.0, 8.748961, 0.0], [0.0, 0.874896, 22.723757]], "positions": [[0.733412, 8.955521, 17.629233], [2.191572, 2.656861, 18.177018], [0.733412, 5.007063, 18.882518], [2.191572, 7.455437, 19.694462], [0.733412, 1.166417, 20.348328], [2.191572, 3.591299, 20.96301], [0.733412, 6.002419, 21.722182], [2.191572, 8.431066, 22.413244], [0.733412, 1.262843, 0.337149], [2.191572, 3.69149, 1.02821], [0.733412, 6.10261, 1.787383], [2.191572, 8.527492, 2.402065], [0.733412, 2.238472, 3.055931], [2.191572, 4.686846, 3.867875], [0.733412, 7.037048, 4.573375], [2.191572, 0.738388, 5.12116], [2.191572, 6.568374, 16.993431], [0.733412, 2.22723, 15.748321], [2.191572, 4.59751, 15.075037], [0.733412, 7.068918, 14.577137], [2.191572, 0.666951, 13.856788], [0.733412, 3.088457, 13.025806], [2.191572, 5.590352, 12.39871], [0.733412, 8.030089, 11.785881], [2.191572, 1.66382, 10.964511], [0.733412, 4.103557, 10.351683], [2.191572, 6.605452, 9.724587], [0.733412, 9.026958, 8.893605], [2.191572, 2.624991, 8.173255], [0.733412, 5.096399, 7.675355], [2.191572, 7.466679, 7.002071], [0.733412, 3.125535, 5.756962], [3.649732, 8.955521, 17.629233], [5.107893, 2.656861, 18.177018], [3.649732, 5.007063, 18.882518], [5.107893, 7.455437, 19.694462], [3.649732, 1.166417, 20.348328], [5.107893, 3.591299, 20.96301], [3.649732, 6.002419, 21.722182], [5.107893, 8.431066, 22.413244], [3.649732, 1.262843, 0.337149], [5.107893, 3.69149, 1.02821], [3.649732, 6.10261, 1.787383], [5.107893, 8.527492, 2.402065], [3.649732, 2.238472, 3.055931], [5.107893, 4.686846, 3.867875], [3.649732, 7.037048, 4.573375], [5.107893, 0.738388, 5.12116], [5.107893, 6.568374, 16.993431], [3.649732, 2.22723, 15.748321], [5.107893, 4.59751, 15.075037], [3.649732, 7.068918, 14.577137], [5.107893, 0.666951, 13.856788], [3.649732, 3.088457, 13.025806], [5.107893, 5.590352, 12.39871], [3.649732, 8.030089, 11.785881], [5.107893, 1.66382, 10.964511], [3.649732, 4.103557, 10.351683], [5.107893, 6.605452, 9.724587], [3.649732, 9.026958, 8.893605], [5.107893, 2.624991, 8.173255], [3.649732, 5.096399, 7.675355], [5.107893, 7.466679, 7.002071], [3.649732, 3.125535, 5.756962], [6.566053, 8.955521, 17.629233], [8.024213, 2.656861, 18.177018], [6.566053, 5.007063, 18.882518], [8.024213, 7.455437, 19.694462], [6.566053, 1.166417, 20.348328], [8.024213, 3.591299, 20.96301], [6.566053, 6.002419, 21.722182], [8.024213, 8.431066, 22.413244], [6.566053, 1.262843, 0.337149], [8.024213, 3.69149, 1.02821], [6.566053, 6.10261, 1.787383], [8.024213, 8.527492, 2.402065], [6.566053, 2.238472, 3.055931], [8.024213, 4.686846, 3.867875], [6.566053, 7.037048, 4.573375], [8.024213, 0.738388, 5.12116], [8.024213, 6.568374, 16.993431], [6.566053, 2.22723, 15.748321], [8.024213, 4.59751, 15.075037], [6.566053, 7.068918, 14.577137], [8.024213, 0.666951, 13.856788], [6.566053, 3.088457, 13.025806], [8.024213, 5.590352, 12.39871], [6.566053, 8.030089, 11.785881], [8.024213, 1.66382, 10.964511], [6.566053, 4.103557, 10.351683], [8.024213, 6.605452, 9.724587], [6.566053, 9.026958, 8.893605], [8.024213, 2.624991, 8.173255], [6.566053, 5.096399, 7.675355], [8.024213, 7.466679, 7.002071], [6.566053, 3.125535, 5.756962]]}}, {"cell": "Σ9(221) tilt boundary with one Pt", "site": "in place of one Au, 0.0 Å from site 9, with like sites only 2.92 Å apart, 12 neighbours at 2.83–2.93 Å and the next at 4.08", "energy_from_the_grain_eV": -0.005, "k_mesh": [4, 4, 2], "energy_eV": -1263066.87873628, "stress_GPa": [[1.9575, -0.0, -0.0], [-0.0, 1.1161, -0.022], [-0.0, -0.022, 0.3981]], "total_site_moment_bohr_magnetons": 0.0, "start_made_by": "relaxation in the learned potential PET-OMat", "start_angstrom": {"symbols": ["Au", "Au", "Au", "Au", "Au", "Au", "Au", "Au", "Au", "Au", "Au", "Au", "Au", "Au", "Au", "Au", "Au", "Au", "Au", "Au", "Au", "Au", "Au", "Au", "Au", "Au", "Au", "Au", "Au", "Au", "Au", "Au", "Au", "Au", "Au", "Au", "Au", "Au", "Au", "Au", "Au", "Au", "Au", "Au", "Au", "Au", "Au", "Au", "Au", "Au", "Au", "Au", "Au", "Au", "Au", "Au", "Au", "Au", "Au", "Au", "Au", "Au", "Au", "Au", "Au", "Au", "Au", "Pt", "Au", "Au", "Au", "Au", "Au", "Au", "Au", "Au", "Au", "Au", "Au", "Au", "Au", "Au", "Au", "Au", "Au", "Au", "Au", "Au", "Au", "Au", "Au", "Au", "Au", "Au", "Au", "Au"], "cell": [[8.748961, 0.0, 0.0], [0.0, 8.748961, 0.0], [0.0, 0.874896, 22.723757]], "positions": [[0.715291, 8.965572, 17.674013], [2.182443, 2.690985, 18.176425], [0.7281, 5.050169, 18.910305], [2.184558, 7.468677, 19.698076], [0.722633, 1.144444, 20.359815], [2.184021, 3.575146, 20.955937], [0.726015, 6.013403, 21.703492], [2.200541, 8.429482, 22.429519], [0.73676, 1.258146, 0.340432], [2.185803, 3.7, 1.008002], [0.736073, 6.102007, 1.781882], [2.192328, 8.536819, 2.413665], [0.735336, 2.246044, 3.05387], [2.193138, 4.694981, 3.86529], [0.733969, 7.044155, 4.571329], [2.192862, 0.749526, 5.128139], [2.200034, 6.587849, 16.990974], [0.736352, 2.20869, 15.76006], [2.189567, 4.594752, 15.089228], [0.730347, 7.06321, 14.587231], [2.191256, 0.663203, 13.86072], [0.73225, 3.087629, 13.040636], [2.19213, 5.588069, 12.407124], [0.73349, 8.027842, 11.790487], [2.191244, 1.664521, 10.969462], [0.733964, 4.103445, 10.362198], [2.192578, 6.60705, 9.730214], [0.733989, 9.02832, 8.894876], [2.191996, 2.625107, 8.173283], [0.734054, 5.09874, 7.685282], [2.192872, 7.46671, 7.002445], [0.732704, 3.137649, 5.756063], [3.650677, 8.980141, 17.648055], [5.11891, 2.690985, 18.176425], [3.650677, 5.027281, 18.892222], [5.116795, 7.468677, 19.698076], [3.650677, 1.162922, 20.358778], [5.117332, 3.575146, 20.955937], [3.650677, 5.99658, 21.708686], [5.100812, 8.429482, 22.429519], [3.650677, 1.268955, 0.341415], [5.11555, 3.7, 1.008002], [3.650677, 6.103712, 1.787451], [5.109025, 8.536819, 2.413665], [3.650677, 2.256708, 3.04817], [5.108215, 4.694981, 3.86529], [3.650677, 7.048116, 4.572228], [5.108491, 0.749526, 5.128139], [5.101319, 6.587849, 16.990974], [3.650677, 2.225171, 15.754958], [5.111786, 4.594752, 15.089228], [3.650677, 7.063015, 14.573293], [5.110097, 0.663203, 13.86072], [3.650677, 3.087511, 13.035575], [5.109223, 5.588069, 12.407124], [3.650677, 8.031073, 11.788893], [5.110109, 1.664521, 10.969462], [3.650677, 4.101732, 10.359817], [5.108775, 6.60705, 9.730214], [3.650677, 9.028953, 8.895674], [5.109357, 2.625107, 8.173283], [3.650677, 5.097874, 7.685307], [5.108481, 7.46671, 7.002445], [3.650677, 3.135845, 5.756796], [6.586062, 8.965572, 17.674013], [8.025157, 2.702877, 18.175988], [6.573253, 5.050169, 18.910305], [8.025157, 7.461378, 19.712516], [6.57872, 1.144444, 20.359815], [8.025157, 3.576877, 20.966847], [6.575338, 6.013403, 21.703492], [8.025157, 8.421332, 22.413872], [6.564593, 1.258146, 0.340432], [8.025157, 3.69092, 1.017732], [6.56528, 6.102007, 1.781882], [8.025157, 8.526249, 2.39787], [6.566017, 2.246044, 3.05387], [8.025157, 4.692554, 3.860486], [6.567384, 7.044155, 4.571329], [8.025157, 0.745303, 5.118271], [8.025157, 6.588786, 17.018256], [6.565001, 2.20869, 15.76006], [8.025157, 4.597351, 15.106501], [6.571006, 7.06321, 14.587231], [8.025157, 0.663446, 13.861215], [6.569103, 3.087629, 13.040636], [8.025157, 5.586407, 12.412718], [6.567863, 8.027842, 11.790487], [8.025157, 1.664495, 10.969538], [6.56739, 4.103445, 10.362198], [8.025157, 6.60713, 9.730879], [6.567364, 9.02832, 8.894876], [8.025157, 2.627245, 8.175341], [6.567299, 5.09874, 7.685282], [8.025157, 7.469074, 7.001337], [6.568649, 3.137649, 5.756063]]}, "relaxed_by_dft_angstrom": {"symbols": ["Au", "Au", "Au", "Au", "Au", "Au", "Au", "Au", "Au", "Au", "Au", "Au", "Au", "Au", "Au", "Au", "Au", "Au", "Au", "Au", "Au", "Au", "Au", "Au", "Au", "Au", "Au", "Au", "Au", "Au", "Au", "Au", "Au", "Au", "Au", "Au", "Au", "Au", "Au", "Au", "Au", "Au", "Au", "Au", "Au", "Au", "Au", "Au", "Au", "Au", "Au", "Au", "Au", "Au", "Au", "Au", "Au", "Au", "Au", "Au", "Au", "Au", "Au", "Au", "Au", "Au", "Au", "Pt", "Au", "Au", "Au", "Au", "Au", "Au", "Au", "Au", "Au", "Au", "Au", "Au", "Au", "Au", "Au", "Au", "Au", "Au", "Au", "Au", "Au", "Au", "Au", "Au", "Au", "Au", "Au", "Au"], "cell": [[8.748961, 0.0, 0.0], [0.0, 8.748961, 0.0], [0.0, 0.874896, 22.723757]], "positions": [[0.715291, 8.965572, 17.674013], [2.182443, 2.690985, 18.176425], [0.7281, 5.050169, 18.910305], [2.184558, 7.468677, 19.698076], [0.722633, 1.144444, 20.359815], [2.184021, 3.575146, 20.955937], [0.726015, 6.013403, 21.703492], [2.200541, 8.429482, 22.429519], [0.73676, 1.258146, 0.340432], [2.185803, 3.7, 1.008002], [0.736073, 6.102007, 1.781882], [2.192328, 8.536819, 2.413665], [0.735336, 2.246044, 3.05387], [2.193138, 4.694981, 3.86529], [0.733969, 7.044155, 4.571329], [2.192862, 0.749526, 5.128139], [2.200034, 6.587849, 16.990974], [0.736352, 2.20869, 15.76006], [2.189567, 4.594752, 15.089228], [0.730347, 7.06321, 14.587231], [2.191256, 0.663203, 13.86072], [0.73225, 3.087629, 13.040636], [2.19213, 5.588069, 12.407124], [0.73349, 8.027842, 11.790487], [2.191244, 1.664521, 10.969462], [0.733964, 4.103445, 10.362198], [2.192578, 6.60705, 9.730214], [0.733989, 9.02832, 8.894876], [2.191996, 2.625107, 8.173283], [0.734054, 5.09874, 7.685282], [2.192872, 7.46671, 7.002445], [0.732704, 3.137649, 5.756063], [3.650677, 8.980141, 17.648055], [5.11891, 2.690985, 18.176425], [3.650677, 5.027281, 18.892222], [5.116795, 7.468677, 19.698076], [3.650677, 1.162922, 20.358778], [5.117332, 3.575146, 20.955937], [3.650677, 5.99658, 21.708686], [5.100812, 8.429482, 22.429519], [3.650677, 1.268955, 0.341415], [5.11555, 3.7, 1.008002], [3.650677, 6.103712, 1.787451], [5.109025, 8.536819, 2.413665], [3.650677, 2.256708, 3.04817], [5.108215, 4.694981, 3.86529], [3.650677, 7.048116, 4.572228], [5.108491, 0.749526, 5.128139], [5.101319, 6.587849, 16.990974], [3.650677, 2.225171, 15.754958], [5.111786, 4.594752, 15.089228], [3.650677, 7.063015, 14.573293], [5.110097, 0.663203, 13.86072], [3.650677, 3.087511, 13.035575], [5.109223, 5.588069, 12.407124], [3.650677, 8.031073, 11.788893], [5.110109, 1.664521, 10.969462], [3.650677, 4.101732, 10.359817], [5.108775, 6.60705, 9.730214], [3.650677, 9.028953, 8.895674], [5.109357, 2.625107, 8.173283], [3.650677, 5.097874, 7.685307], [5.108481, 7.46671, 7.002445], [3.650677, 3.135845, 5.756796], [6.586062, 8.965572, 17.674013], [8.025157, 2.702877, 18.175988], [6.573253, 5.050169, 18.910305], [8.025157, 7.461378, 19.712516], [6.57872, 1.144444, 20.359815], [8.025157, 3.576877, 20.966847], [6.575338, 6.013403, 21.703492], [8.025157, 8.421332, 22.413872], [6.564593, 1.258146, 0.340432], [8.025157, 3.69092, 1.017732], [6.56528, 6.102007, 1.781882], [8.025157, 8.526249, 2.39787], [6.566017, 2.246044, 3.05387], [8.025157, 4.692554, 3.860486], [6.567384, 7.044155, 4.571329], [8.025157, 0.745303, 5.118271], [8.025157, 6.588786, 17.018256], [6.565001, 2.20869, 15.76006], [8.025157, 4.597351, 15.106501], [6.571006, 7.06321, 14.587231], [8.025157, 0.663446, 13.861215], [6.569103, 3.087629, 13.040636], [8.025157, 5.586407, 12.412718], [6.567863, 8.027842, 11.790487], [8.025157, 1.664495, 10.969538], [6.56739, 4.103445, 10.362198], [8.025157, 6.60713, 9.730879], [6.567364, 9.02832, 8.894876], [8.025157, 2.627245, 8.175341], [6.567299, 5.09874, 7.685282], [8.025157, 7.469074, 7.001337], [6.568649, 3.137649, 5.756063]]}}, {"cell": "Σ9(221) tilt boundary with one Pt", "site": "in place of one Au, 0.0 Å from site 8, with like sites only 2.91 Å apart, 12 neighbours at 2.87–3.02 Å and the next at 4.05", "energy_from_the_grain_eV": 0.038, "k_mesh": [4, 4, 2], "energy_eV": -1263066.834530289, "stress_GPa": [[1.9631, -0.0, -0.0], [-0.0, 1.0983, -0.0225], [-0.0, -0.0225, 0.4272]], "total_site_moment_bohr_magnetons": 0.0, "start_made_by": "relaxation in the learned potential PET-OMat", "start_angstrom": {"symbols": ["Au", "Au", "Au", "Au", "Au", "Au", "Au", "Au", "Au", "Au", "Au", "Au", "Au", "Au", "Au", "Au", "Au", "Au", "Au", "Au", "Au", "Au", "Au", "Au", "Au", "Au", "Au", "Au", "Au", "Au", "Au", "Au", "Au", "Au", "Au", "Au", "Au", "Au", "Au", "Au", "Au", "Au", "Au", "Au", "Au", "Au", "Au", "Au", "Au", "Au", "Au", "Au", "Au", "Au", "Au", "Au", "Au", "Au", "Au", "Au", "Au", "Au", "Au", "Au", "Au", "Au", "Au", "Au", "Au", "Au", "Au", "Au", "Au", "Au", "Au", "Au", "Au", "Au", "Au", "Au", "Au", "Au", "Au", "Au", "Au", "Au", "Au", "Pt", "Au", "Au", "Au", "Au", "Au", "Au", "Au", "Au"], "cell": [[8.748961, 0.0, 0.0], [0.0, 8.748961, 0.0], [0.0, 0.874896, 22.723757]], "positions": [[0.735077, 8.964958, 17.642218], [2.192516, 2.67781, 18.1516], [0.73105, 5.020058, 18.874748], [2.192516, 7.4607, 19.700395], [0.735434, 1.17755, 20.352065], [2.192516, 3.600614, 20.954742], [0.73479, 6.00689, 21.726125], [2.192516, 8.437697, 22.418239], [0.734312, 1.271098, 0.340767], [2.192516, 3.695683, 1.033506], [0.734544, 6.108882, 1.792595], [2.192516, 8.539242, 2.407918], [0.734168, 2.248235, 3.067252], [2.192516, 4.697463, 3.877083], [0.733764, 7.049658, 4.57588], [2.192516, 0.749146, 5.133387], [2.192516, 6.583487, 16.994149], [0.725804, 2.199029, 15.729532], [2.192516, 4.587226, 15.100019], [0.741538, 7.069329, 14.580353], [2.192516, 0.668709, 13.83455], [0.728723, 3.105472, 13.033001], [2.192516, 5.586496, 12.411054], [0.727205, 8.017289, 11.782376], [2.192516, 1.653969, 10.974972], [0.722179, 4.084114, 10.369703], [2.192516, 6.594932, 9.735006], [0.741117, 9.027036, 8.892541], [2.192516, 2.631876, 8.187088], [0.72449, 5.100549, 7.709781], [2.192516, 7.459715, 7.004131], [0.735758, 3.142922, 5.772815], [3.649956, 8.964958, 17.642218], [5.106483, 2.670232, 18.167825], [3.653982, 5.020058, 18.874748], [5.109595, 7.461768, 19.69801], [3.649599, 1.17755, 20.352065], [5.108414, 3.599862, 20.959781], [3.650242, 6.00689, 21.726125], [5.108316, 8.436988, 22.420243], [3.65072, 1.271098, 0.340767], [5.108838, 3.696829, 1.032614], [3.650489, 6.108882, 1.792595], [5.108653, 8.537117, 2.411217], [3.650865, 2.248235, 3.067252], [5.108865, 4.69481, 3.87702], [3.651269, 7.049658, 4.57588], [5.106825, 0.74945, 5.135888], [5.119646, 6.592115, 16.982106], [3.659228, 2.199029, 15.729532], [5.105773, 4.600999, 15.091677], [3.643495, 7.069329, 14.580353], [5.11953, 0.663684, 13.820692], [3.65631, 3.105472, 13.033001], [5.118745, 5.607713, 12.404451], [3.657828, 8.017289, 11.782376], [5.116771, 1.633467, 10.992114], [3.662854, 4.084114, 10.369703], [5.118291, 6.612685, 9.741897], [3.643916, 9.027036, 8.892541], [5.112959, 2.612727, 8.186314], [3.660543, 5.100549, 7.709781], [5.111139, 7.469207, 7.00999], [3.649274, 3.142922, 5.772815], [6.566997, 8.974034, 17.640566], [8.027511, 2.670232, 18.167825], [6.566997, 5.016857, 18.877455], [8.024399, 7.461768, 19.69801], [6.566997, 1.175057, 20.356113], [8.025579, 3.599862, 20.959781], [6.566997, 6.008291, 21.725698], [8.025678, 8.436988, 22.420243], [6.566997, 1.270551, 0.342627], [8.025156, 3.696829, 1.032614], [6.566997, 6.108599, 1.793978], [8.025341, 8.537117, 2.411217], [6.566997, 2.246454, 3.065258], [8.025128, 4.69481, 3.87702], [6.566997, 7.048237, 4.578803], [8.027168, 0.74945, 5.135888], [8.014348, 6.592115, 16.982106], [6.566997, 2.221544, 15.737748], [8.02822, 4.600999, 15.091677], [6.566997, 7.0698, 14.536546], [8.014464, 0.663684, 13.820692], [6.566997, 3.114889, 13.036026], [8.015249, 5.607713, 12.404451], [6.566997, 8.017265, 11.779345], [8.017223, 1.633467, 10.992114], [6.566997, 4.079931, 10.358609], [8.015703, 6.612685, 9.741897], [6.566997, 9.010747, 8.932005], [8.021035, 2.612727, 8.186314], [6.566997, 5.096897, 7.693234], [8.022854, 7.469207, 7.00999], [6.566997, 3.132319, 5.768601]]}, "relaxed_by_dft_angstrom": {"symbols": ["Au", "Au", "Au", "Au", "Au", "Au", "Au", "Au", "Au", "Au", "Au", "Au", "Au", "Au", "Au", "Au", "Au", "Au", "Au", "Au", "Au", "Au", "Au", "Au", "Au", "Au", "Au", "Au", "Au", "Au", "Au", "Au", "Au", "Au", "Au", "Au", "Au", "Au", "Au", "Au", "Au", "Au", "Au", "Au", "Au", "Au", "Au", "Au", "Au", "Au", "Au", "Au", "Au", "Au", "Au", "Au", "Au", "Au", "Au", "Au", "Au", "Au", "Au", "Au", "Au", "Au", "Au", "Au", "Au", "Au", "Au", "Au", "Au", "Au", "Au", "Au", "Au", "Au", "Au", "Au", "Au", "Au", "Au", "Au", "Au", "Au", "Au", "Pt", "Au", "Au", "Au", "Au", "Au", "Au", "Au", "Au"], "cell": [[8.748961, 0.0, 0.0], [0.0, 8.748961, 0.0], [0.0, 0.874896, 22.723757]], "positions": [[0.735077, 8.964958, 17.642218], [2.192516, 2.67781, 18.1516], [0.73105, 5.020058, 18.874748], [2.192516, 7.4607, 19.700395], [0.735434, 1.17755, 20.352065], [2.192516, 3.600614, 20.954742], [0.73479, 6.00689, 21.726125], [2.192516, 8.437697, 22.418239], [0.734312, 1.271098, 0.340767], [2.192516, 3.695683, 1.033506], [0.734544, 6.108882, 1.792595], [2.192516, 8.539242, 2.407918], [0.734168, 2.248235, 3.067252], [2.192516, 4.697463, 3.877083], [0.733764, 7.049658, 4.57588], [2.192516, 0.749146, 5.133387], [2.192516, 6.583487, 16.994149], [0.725804, 2.199029, 15.729532], [2.192516, 4.587226, 15.100019], [0.741538, 7.069329, 14.580353], [2.192516, 0.668709, 13.83455], [0.728723, 3.105472, 13.033001], [2.192516, 5.586496, 12.411054], [0.727205, 8.017289, 11.782376], [2.192516, 1.653969, 10.974972], [0.722179, 4.084114, 10.369703], [2.192516, 6.594932, 9.735006], [0.741117, 9.027036, 8.892541], [2.192516, 2.631876, 8.187088], [0.72449, 5.100549, 7.709781], [2.192516, 7.459715, 7.004131], [0.735758, 3.142922, 5.772815], [3.649956, 8.964958, 17.642218], [5.106483, 2.670232, 18.167825], [3.653982, 5.020058, 18.874748], [5.109595, 7.461768, 19.69801], [3.649599, 1.17755, 20.352065], [5.108414, 3.599862, 20.959781], [3.650242, 6.00689, 21.726125], [5.108316, 8.436988, 22.420243], [3.65072, 1.271098, 0.340767], [5.108838, 3.696829, 1.032614], [3.650489, 6.108882, 1.792595], [5.108653, 8.537117, 2.411217], [3.650865, 2.248235, 3.067252], [5.108865, 4.69481, 3.87702], [3.651269, 7.049658, 4.57588], [5.106825, 0.74945, 5.135888], [5.119646, 6.592115, 16.982106], [3.659228, 2.199029, 15.729532], [5.105773, 4.600999, 15.091677], [3.643495, 7.069329, 14.580353], [5.11953, 0.663684, 13.820692], [3.65631, 3.105472, 13.033001], [5.118745, 5.607713, 12.404451], [3.657828, 8.017289, 11.782376], [5.116771, 1.633467, 10.992114], [3.662854, 4.084114, 10.369703], [5.118291, 6.612685, 9.741897], [3.643916, 9.027036, 8.892541], [5.112959, 2.612727, 8.186314], [3.660543, 5.100549, 7.709781], [5.111139, 7.469207, 7.00999], [3.649274, 3.142922, 5.772815], [6.566997, 8.974034, 17.640566], [8.027511, 2.670232, 18.167825], [6.566997, 5.016857, 18.877455], [8.024399, 7.461768, 19.69801], [6.566997, 1.175057, 20.356113], [8.025579, 3.599862, 20.959781], [6.566997, 6.008291, 21.725698], [8.025678, 8.436988, 22.420243], [6.566997, 1.270551, 0.342627], [8.025156, 3.696829, 1.032614], [6.566997, 6.108599, 1.793978], [8.025341, 8.537117, 2.411217], [6.566997, 2.246454, 3.065258], [8.025128, 4.69481, 3.87702], [6.566997, 7.048237, 4.578803], [8.027168, 0.74945, 5.135888], [8.014348, 6.592115, 16.982106], [6.566997, 2.221544, 15.737748], [8.02822, 4.600999, 15.091677], [6.566997, 7.0698, 14.536546], [8.014464, 0.663684, 13.820692], [6.566997, 3.114889, 13.036026], [8.015249, 5.607713, 12.404451], [6.566997, 8.017265, 11.779345], [8.017223, 1.633467, 10.992114], [6.566997, 4.079931, 10.358609], [8.015703, 6.612685, 9.741897], [6.566997, 9.010747, 8.932005], [8.021035, 2.612727, 8.186314], [6.566997, 5.096897, 7.693234], [8.022854, 7.469207, 7.00999], [6.566997, 3.132319, 5.768601]]}}, {"cell": "Σ9(221) tilt boundary with one Pt", "site": "in place of one Au, 0.0 Å from site 10, with like sites only 2.92 Å apart, 12 neighbours at 2.83–2.97 Å and the next at 4.09", "energy_from_the_grain_eV": 0.104, "k_mesh": [4, 4, 2], "energy_eV": -1263066.7691159372, "stress_GPa": [[1.9637, -0.0, -0.0], [-0.0, 1.0685, -0.0696], [-0.0, -0.0696, 0.4265]], "total_site_moment_bohr_magnetons": 0.0, "start_made_by": "relaxation in the learned potential PET-OMat", "start_angstrom": {"symbols": ["Au", "Au", "Au", "Au", "Au", "Au", "Au", "Au", "Au", "Au", "Au", "Au", "Au", "Au", "Au", "Au", "Au", "Au", "Au", "Au", "Au", "Au", "Au", "Au", "Au", "Au", "Au", "Au", "Au", "Au", "Au", "Au", "Au", "Au", "Au", "Au", "Au", "Au", "Au", "Au", "Au", "Au", "Au", "Au", "Au", "Au", "Au", "Au", "Au", "Au", "Au", "Au", "Au", "Au", "Au", "Au", "Au", "Au", "Au", "Au", "Au", "Au", "Au", "Au", "Au", "Au", "Au", "Au", "Au", "Au", "Au", "Au", "Au", "Au", "Au", "Au", "Au", "Au", "Au", "Au", "Au", "Au", "Au", "Au", "Au", "Au", "Pt", "Au", "Au", "Au", "Au", "Au", "Au", "Au", "Au", "Au"], "cell": [[8.748961, 0.0, 0.0], [0.0, 8.748961, 0.0], [0.0, 0.874896, 22.723757]], "positions": [[0.731197, 8.975246, 17.643291], [2.192531, 2.679964, 18.171681], [0.734591, 5.030456, 18.869308], [2.192401, 7.466372, 19.698737], [0.734189, 1.182711, 20.354813], [2.192835, 3.610444, 20.954938], [0.734089, 6.012658, 21.725936], [2.1927, 8.437534, 22.42001], [0.734273, 1.272382, 0.338867], [2.191886, 3.696421, 1.031632], [0.734735, 6.102792, 1.797605], [2.193069, 8.53104, 2.404467], [0.73393, 2.240049, 3.063449], [2.193383, 4.681509, 3.885764], [0.732348, 7.032193, 4.582837], [2.192278, 0.734504, 5.121332], [2.184321, 6.607053, 16.97791], [0.733186, 2.2272, 15.744759], [2.205642, 4.597103, 15.100579], [0.72834, 7.035227, 14.534812], [2.179405, 0.676408, 13.843249], [0.724591, 3.115342, 13.032842], [2.185555, 5.582733, 12.406472], [0.724653, 8.00224, 11.785217], [2.183604, 1.648204, 10.988658], [0.722233, 4.109713, 10.370786], [2.200396, 6.602919, 9.72542], [0.735937, 9.020574, 8.904494], [2.186457, 2.642056, 8.214238], [0.735899, 5.095664, 7.680232], [2.192471, 7.470596, 7.008475], [0.735547, 3.113755, 5.773789], [3.650677, 8.974946, 17.64811], [5.108822, 2.679964, 18.171681], [3.650677, 5.033227, 18.86544], [5.108952, 7.466372, 19.698737], [3.650677, 1.182096, 20.357222], [5.108518, 3.610444, 20.954938], [3.650677, 6.011755, 21.726897], [5.108653, 8.437534, 22.42001], [3.650677, 1.275251, 0.338191], [5.109467, 3.696421, 1.031632], [3.650677, 6.101612, 1.799107], [5.108284, 8.53104, 2.404467], [3.650677, 2.243858, 3.06396], [5.10797, 4.681509, 3.885764], [3.650677, 7.033833, 4.580643], [5.109075, 0.734504, 5.121332], [5.117032, 6.607053, 16.97791], [3.650677, 2.214518, 15.744156], [5.095711, 4.597103, 15.100579], [3.650677, 7.088689, 14.575696], [5.121948, 0.676408, 13.843249], [3.650677, 3.095892, 13.035537], [5.115798, 5.582733, 12.406472], [3.650677, 8.016896, 11.792166], [5.117749, 1.648204, 10.988658], [3.650677, 4.094796, 10.367787], [5.100957, 6.602919, 9.72542], [3.650677, 9.037217, 8.899199], [5.114896, 2.642056, 8.214238], [3.650677, 5.098822, 7.681909], [5.108882, 7.470596, 7.008475], [3.650677, 3.10937, 5.783574], [6.570156, 8.975246, 17.643291], [8.025157, 2.682814, 18.170154], [6.566762, 5.030456, 18.869308], [8.025157, 7.466022, 19.696833], [6.567165, 1.182711, 20.354813], [8.025157, 3.609405, 20.956901], [6.567264, 6.012658, 21.725936], [8.025157, 8.438662, 22.420102], [6.56708, 1.272382, 0.338867], [8.025157, 3.695514, 1.032103], [6.566618, 6.102792, 1.797605], [8.025157, 8.530463, 2.408415], [6.567423, 2.240049, 3.063449], [8.025157, 4.680819, 3.880526], [6.569005, 7.032193, 4.582837], [8.025157, 0.730715, 5.132221], [8.025157, 6.596038, 16.974911], [6.568168, 2.2272, 15.744759], [8.025157, 4.601219, 15.066283], [6.573013, 7.035227, 14.534812], [8.025157, 0.671326, 13.851841], [6.576762, 3.115342, 13.032842], [8.025157, 5.584199, 12.391036], [6.5767, 8.00224, 11.785217], [8.025157, 1.649115, 10.977279], [6.57912, 4.109713, 10.370786], [8.025157, 6.583602, 9.742127], [6.565416, 9.020574, 8.904494], [8.025157, 2.621083, 8.191111], [6.565454, 5.095664, 7.680232], [8.025157, 7.461792, 7.022983], [6.565806, 3.113755, 5.773789]]}, "relaxed_by_dft_angstrom": {"symbols": ["Au", "Au", "Au", "Au", "Au", "Au", "Au", "Au", "Au", "Au", "Au", "Au", "Au", "Au", "Au", "Au", "Au", "Au", "Au", "Au", "Au", "Au", "Au", "Au", "Au", "Au", "Au", "Au", "Au", "Au", "Au", "Au", "Au", "Au", "Au", "Au", "Au", "Au", "Au", "Au", "Au", "Au", "Au", "Au", "Au", "Au", "Au", "Au", "Au", "Au", "Au", "Au", "Au", "Au", "Au", "Au", "Au", "Au", "Au", "Au", "Au", "Au", "Au", "Au", "Au", "Au", "Au", "Au", "Au", "Au", "Au", "Au", "Au", "Au", "Au", "Au", "Au", "Au", "Au", "Au", "Au", "Au", "Au", "Au", "Au", "Au", "Pt", "Au", "Au", "Au", "Au", "Au", "Au", "Au", "Au", "Au"], "cell": [[8.748961, 0.0, 0.0], [0.0, 8.748961, 0.0], [0.0, 0.874896, 22.723757]], "positions": [[0.731197, 8.975246, 17.643291], [2.192531, 2.679964, 18.171681], [0.734591, 5.030456, 18.869308], [2.192401, 7.466372, 19.698737], [0.734189, 1.182711, 20.354813], [2.192835, 3.610444, 20.954938], [0.734089, 6.012658, 21.725936], [2.1927, 8.437534, 22.42001], [0.734273, 1.272382, 0.338867], [2.191886, 3.696421, 1.031632], [0.734735, 6.102792, 1.797605], [2.193069, 8.53104, 2.404467], [0.73393, 2.240049, 3.063449], [2.193383, 4.681509, 3.885764], [0.732348, 7.032193, 4.582837], [2.192278, 0.734504, 5.121332], [2.184321, 6.607053, 16.97791], [0.733186, 2.2272, 15.744759], [2.205642, 4.597103, 15.100579], [0.72834, 7.035227, 14.534812], [2.179405, 0.676408, 13.843249], [0.724591, 3.115342, 13.032842], [2.185555, 5.582733, 12.406472], [0.724653, 8.00224, 11.785217], [2.183604, 1.648204, 10.988658], [0.722233, 4.109713, 10.370786], [2.200396, 6.602919, 9.72542], [0.735937, 9.020574, 8.904494], [2.186457, 2.642056, 8.214238], [0.735899, 5.095664, 7.680232], [2.192471, 7.470596, 7.008475], [0.735547, 3.113755, 5.773789], [3.650677, 8.974946, 17.64811], [5.108822, 2.679964, 18.171681], [3.650677, 5.033227, 18.86544], [5.108952, 7.466372, 19.698737], [3.650677, 1.182096, 20.357222], [5.108518, 3.610444, 20.954938], [3.650677, 6.011755, 21.726897], [5.108653, 8.437534, 22.42001], [3.650677, 1.275251, 0.338191], [5.109467, 3.696421, 1.031632], [3.650677, 6.101612, 1.799107], [5.108284, 8.53104, 2.404467], [3.650677, 2.243858, 3.06396], [5.10797, 4.681509, 3.885764], [3.650677, 7.033833, 4.580643], [5.109075, 0.734504, 5.121332], [5.117032, 6.607053, 16.97791], [3.650677, 2.214518, 15.744156], [5.095711, 4.597103, 15.100579], [3.650677, 7.088689, 14.575696], [5.121948, 0.676408, 13.843249], [3.650677, 3.095892, 13.035537], [5.115798, 5.582733, 12.406472], [3.650677, 8.016896, 11.792166], [5.117749, 1.648204, 10.988658], [3.650677, 4.094796, 10.367787], [5.100957, 6.602919, 9.72542], [3.650677, 9.037217, 8.899199], [5.114896, 2.642056, 8.214238], [3.650677, 5.098822, 7.681909], [5.108882, 7.470596, 7.008475], [3.650677, 3.10937, 5.783574], [6.570156, 8.975246, 17.643291], [8.025157, 2.682814, 18.170154], [6.566762, 5.030456, 18.869308], [8.025157, 7.466022, 19.696833], [6.567165, 1.182711, 20.354813], [8.025157, 3.609405, 20.956901], [6.567264, 6.012658, 21.725936], [8.025157, 8.438662, 22.420102], [6.56708, 1.272382, 0.338867], [8.025157, 3.695514, 1.032103], [6.566618, 6.102792, 1.797605], [8.025157, 8.530463, 2.408415], [6.567423, 2.240049, 3.063449], [8.025157, 4.680819, 3.880526], [6.569005, 7.032193, 4.582837], [8.025157, 0.730715, 5.132221], [8.025157, 6.596038, 16.974911], [6.568168, 2.2272, 15.744759], [8.025157, 4.601219, 15.066283], [6.573013, 7.035227, 14.534812], [8.025157, 0.671326, 13.851841], [6.576762, 3.115342, 13.032842], [8.025157, 5.584199, 12.391036], [6.5767, 8.00224, 11.785217], [8.025157, 1.649115, 10.977279], [6.57912, 4.109713, 10.370786], [8.025157, 6.583602, 9.742127], [6.565416, 9.020574, 8.904494], [8.025157, 2.621083, 8.191111], [6.565454, 5.095664, 7.680232], [8.025157, 7.461792, 7.022983], [6.565806, 3.113755, 5.773789]]}}, {"cell": "clean Σ11(113) tilt boundary", "k_mesh": [4, 4, 2], "energy_eV": -1263695.1050534805, "stress_GPa": [[1.6013, 0.0228, -0.0602], [0.0228, 1.009, -0.0839], [-0.0602, -0.0839, 0.1366]], "total_site_moment_bohr_magnetons": 0.0, "start_made_by": "relaxation in the learned potential PET-OMat", "start_angstrom": {"symbols": ["Au", "Au", "Au", "Au", "Au", "Au", "Au", "Au", "Au", "Au", "Au", "Au", "Au", "Au", "Au", "Au", "Au", "Au", "Au", "Au", "Au", "Au", "Au", "Au", "Au", "Au", "Au", "Au", "Au", "Au", "Au", "Au", "Au", "Au", "Au", "Au", "Au", "Au", "Au", "Au", "Au", "Au", "Au", "Au", "Au", "Au", "Au", "Au", "Au", "Au", "Au", "Au", "Au", "Au", "Au", "Au", "Au", "Au", "Au", "Au", "Au", "Au", "Au", "Au", "Au", "Au", "Au", "Au", "Au", "Au", "Au", "Au", "Au", "Au", "Au", "Au", "Au", "Au", "Au", "Au", "Au", "Au", "Au", "Au", "Au", "Au", "Au", "Au", "Au", "Au", "Au", "Au", "Au", "Au", "Au", "Au"], "cell": [[8.748961, 0.0, -0.0], [0.0, 9.672341, 0.0], [-1.45816, 0.322411, 20.203903]], "positions": [[1.474496, 0.889188, 15.903014], [1.472455, 3.501271, 17.052538], [0.012107, 1.27836, 18.371809], [0.009896, 3.880504, 19.562474], [2.925532, 1.340649, 0.649553], [2.923322, 3.942793, 1.840217], [1.462973, 1.719882, 3.159488], [1.460933, 4.331966, 4.309012], [0.013176, 3.117841, 14.535569], [1.46879, 0.89803, 13.159774], [1.469209, 3.515287, 12.022887], [0.009664, 1.307419, 10.686783], [2.925765, 3.913735, 9.525243], [1.46622, 1.705866, 8.18914], [1.466639, 4.323123, 7.052253], [2.922253, 2.103312, 5.676458], [2.932656, 5.725358, 15.903014], [2.930615, 8.337442, 17.052538], [1.470267, 6.114531, 18.371809], [1.468057, 8.716675, 19.562474], [4.383692, 6.17682, 0.649553], [4.381482, 8.778964, 1.840217], [2.921134, 6.556053, 3.159488], [2.919093, 9.168136, 4.309012], [1.471336, 7.954012, 14.535569], [2.92695, 5.734201, 13.159774], [2.927369, 8.351458, 12.022887], [1.467824, 6.143589, 10.686783], [4.383925, 8.749905, 9.525243], [2.92438, 6.542037, 8.18914], [2.924799, 9.159294, 7.052253], [4.380413, 6.939483, 5.676458], [4.390816, 0.889188, 15.903014], [4.388776, 3.501271, 17.052538], [2.928428, 1.27836, 18.371809], [2.926217, 3.880504, 19.562474], [5.841853, 1.340649, 0.649553], [5.839642, 3.942793, 1.840217], [4.379294, 1.719882, 3.159488], [4.377253, 4.331966, 4.309012], [2.929496, 3.117841, 14.535569], [4.38511, 0.89803, 13.159774], [4.385529, 3.515287, 12.022887], [2.925984, 1.307419, 10.686783], [5.842086, 3.913735, 9.525243], [4.382541, 1.705866, 8.18914], [4.382959, 4.323123, 7.052253], [5.838574, 2.103312, 5.676458], [5.848977, 5.725358, 15.903014], [5.846936, 8.337442, 17.052538], [4.386588, 6.114531, 18.371809], [4.384377, 8.716675, 19.562474], [7.300013, 6.17682, 0.649553], [7.297802, 8.778964, 1.840217], [5.837454, 6.556053, 3.159488], [5.835413, 9.168136, 4.309012], [4.387656, 7.954012, 14.535569], [5.84327, 5.734201, 13.159774], [5.843689, 8.351458, 12.022887], [4.384144, 6.143589, 10.686783], [7.300246, 8.749905, 9.525243], [5.840701, 6.542037, 8.18914], [5.84112, 9.159294, 7.052253], [7.296734, 6.939483, 5.676458], [7.307137, 0.889188, 15.903014], [7.305096, 3.501271, 17.052538], [5.844748, 1.27836, 18.371809], [5.842537, 3.880504, 19.562474], [0.009212, 1.340649, 0.649553], [0.007001, 3.942793, 1.840217], [7.295614, 1.719882, 3.159488], [7.293574, 4.331966, 4.309012], [5.845817, 3.117841, 14.535569], [7.301431, 0.89803, 13.159774], [7.30185, 3.515287, 12.022887], [5.842305, 1.307419, 10.686783], [0.009445, 3.913735, 9.525243], [7.298861, 1.705866, 8.18914], [7.29928, 4.323123, 7.052253], [0.005933, 2.103312, 5.676458], [0.016336, 5.725358, 15.903014], [0.014295, 8.337442, 17.052538], [7.302908, 6.114531, 18.371809], [7.300698, 8.716675, 19.562474], [1.467372, 6.17682, 0.649553], [1.465161, 8.778964, 1.840217], [0.004813, 6.556053, 3.159488], [0.002772, 9.168136, 4.309012], [7.303977, 7.954012, 14.535569], [0.010629, 5.734201, 13.159774], [0.011048, 8.351458, 12.022887], [7.300465, 6.143589, 10.686783], [1.467605, 8.749905, 9.525243], [0.00806, 6.542037, 8.18914], [0.008479, 9.159294, 7.052253], [1.464093, 6.939483, 5.676458]]}, "relaxed_by_dft_angstrom": {"symbols": ["Au", "Au", "Au", "Au", "Au", "Au", "Au", "Au", "Au", "Au", "Au", "Au", "Au", "Au", "Au", "Au", "Au", "Au", "Au", "Au", "Au", "Au", "Au", "Au", "Au", "Au", "Au", "Au", "Au", "Au", "Au", "Au", "Au", "Au", "Au", "Au", "Au", "Au", "Au", "Au", "Au", "Au", "Au", "Au", "Au", "Au", "Au", "Au", "Au", "Au", "Au", "Au", "Au", "Au", "Au", "Au", "Au", "Au", "Au", "Au", "Au", "Au", "Au", "Au", "Au", "Au", "Au", "Au", "Au", "Au", "Au", "Au", "Au", "Au", "Au", "Au", "Au", "Au", "Au", "Au", "Au", "Au", "Au", "Au", "Au", "Au", "Au", "Au", "Au", "Au", "Au", "Au", "Au", "Au", "Au", "Au"], "cell": [[8.748961, 0.0, 0.0], [0.0, 9.672341, 0.0], [-1.45816, 0.322411, 20.203903]], "positions": [[1.462733, 0.82337, 15.901835], [1.465332, 3.448402, 17.048125], [0.008065, 1.247848, 18.374719], [0.009498, 3.867455, 19.557189], [2.92593, 1.353698, 0.654838], [2.927363, 3.973306, 1.837307], [1.470097, 1.772751, 3.163901], [1.472696, 4.397784, 4.310191], [0.010022, 3.039723, 14.536268], [1.473554, 0.843399, 13.15572], [1.470501, 3.47619, 12.028495], [0.010741, 1.298794, 10.679949], [2.924688, 3.92236, 9.532078], [1.464928, 1.744964, 8.183531], [1.461875, 4.377754, 7.056307], [2.925407, 2.181431, 5.675758], [2.920893, 5.65954, 15.901835], [2.923492, 8.284573, 17.048125], [1.466226, 6.084018, 18.374719], [1.467659, 8.703626, 19.557189], [4.384091, 6.189869, 0.654838], [4.385524, 8.809476, 1.837307], [2.928257, 6.608922, 3.163901], [2.930856, 9.233954, 4.310191], [1.468182, 7.875893, 14.536268], [2.931714, 5.67957, 13.15572], [2.928662, 8.31236, 12.028495], [1.468901, 6.134964, 10.679949], [4.382848, 8.75853, 9.532078], [2.923088, 6.581134, 8.183531], [2.920035, 9.213925, 7.056307], [4.383567, 7.017601, 5.675758], [4.379053, 0.82337, 15.901835], [4.381652, 3.448402, 17.048125], [2.924386, 1.247848, 18.374719], [2.925819, 3.867455, 19.557189], [5.842251, 1.353698, 0.654838], [5.843684, 3.973306, 1.837307], [4.386417, 1.772751, 3.163901], [4.389017, 4.397784, 4.310191], [2.926343, 3.039723, 14.536268], [4.389874, 0.843399, 13.15572], [4.386822, 3.47619, 12.028495], [2.927061, 1.298794, 10.679949], [5.841008, 3.92236, 9.532078], [4.381248, 1.744964, 8.183531], [4.378195, 4.377754, 7.056307], [5.841727, 2.181431, 5.675758], [5.837213, 5.65954, 15.901835], [5.839812, 8.284573, 17.048125], [4.382546, 6.084018, 18.374719], [4.383979, 8.703626, 19.557189], [7.300411, 6.189869, 0.654838], [7.301844, 8.809476, 1.837307], [5.844578, 6.608922, 3.163901], [5.847177, 9.233954, 4.310191], [4.384503, 7.875893, 14.536268], [5.848035, 5.67957, 13.15572], [5.844982, 8.31236, 12.028495], [4.385221, 6.134964, 10.679949], [7.299168, 8.75853, 9.532078], [5.839408, 6.581134, 8.183531], [5.836355, 9.213925, 7.056307], [7.299887, 7.017601, 5.675758], [7.295373, 0.82337, 15.901835], [7.297973, 3.448402, 17.048125], [5.840706, 1.247848, 18.374719], [5.842139, 3.867455, 19.557189], [0.00961, 1.353698, 0.654838], [0.011043, 3.973306, 1.837307], [7.302738, 1.772751, 3.163901], [7.305337, 4.397784, 4.310191], [5.842663, 3.039723, 14.536268], [7.306195, 0.843399, 13.15572], [7.303142, 3.47619, 12.028495], [5.843382, 1.298794, 10.679949], [0.008368, 3.92236, 9.532078], [7.297568, 1.744964, 8.183531], [7.294516, 4.377754, 7.056307], [0.009086, 2.181431, 5.675758], [0.004572, 5.65954, 15.901835], [0.007172, 8.284573, 17.048125], [7.298866, 6.084018, 18.374719], [7.300299, 8.703626, 19.557189], [1.46777, 6.189869, 0.654838], [1.469203, 8.809476, 1.837307], [0.011937, 6.608922, 3.163901], [0.014536, 9.233954, 4.310191], [7.300823, 7.875893, 14.536268], [0.015394, 5.67957, 13.15572], [0.012341, 8.31236, 12.028495], [7.301542, 6.134964, 10.679949], [1.466528, 8.75853, 9.532078], [0.006767, 6.581134, 8.183531], [0.003715, 9.213925, 7.056307], [1.467247, 7.017601, 5.675758]]}}, {"cell": "Σ11(113) tilt boundary with one Pt", "site": "in place of one Au, 0.0 Å from site 4, with like sites only 2.86 Å apart, 12 neighbours at 2.85–2.98 Å and the next at 4.02", "energy_from_the_grain_eV": 0.032, "k_mesh": [4, 4, 2], "energy_eV": -1263068.2972170094, "stress_GPa": [[1.7084, 0.0131, -0.0665], [0.0131, 1.2932, -0.0882], [-0.0665, -0.0882, 0.4579]], "total_site_moment_bohr_magnetons": 0.0, "start_made_by": "relaxation in the learned potential PET-OMat", "start_angstrom": {"symbols": ["Au", "Au", "Au", "Au", "Au", "Au", "Au", "Au", "Au", "Au", "Au", "Au", "Pt", "Au", "Au", "Au", "Au", "Au", "Au", "Au", "Au", "Au", "Au", "Au", "Au", "Au", "Au", "Au", "Au", "Au", "Au", "Au", "Au", "Au", "Au", "Au", "Au", "Au", "Au", "Au", "Au", "Au", "Au", "Au", "Au", "Au", "Au", "Au", "Au", "Au", "Au", "Au", "Au", "Au", "Au", "Au", "Au", "Au", "Au", "Au", "Au", "Au", "Au", "Au", "Au", "Au", "Au", "Au", "Au", "Au", "Au", "Au", "Au", "Au", "Au", "Au", "Au", "Au", "Au", "Au", "Au", "Au", "Au", "Au", "Au", "Au", "Au", "Au", "Au", "Au", "Au", "Au", "Au", "Au", "Au", "Au"], "cell": [[8.748961, 0.0, 0.0], [0.0, 9.672341, 0.0], [-1.45816, 0.322411, 20.203903]], "positions": [[1.46452, 0.812017, 15.901076], [1.461814, 3.43899, 17.051639], [0.009337, 1.248776, 18.375135], [0.008482, 3.871739, 19.563731], [2.924358, 1.366439, 0.662401], [2.927109, 3.988815, 1.856905], [1.467833, 1.795276, 3.173794], [1.470339, 4.420196, 4.336311], [0.014759, 3.023991, 14.519531], [1.469382, 0.828527, 13.154257], [1.485039, 3.464579, 12.011685], [0.009944, 1.281546, 10.685724], [2.927434, 3.923039, 9.545474], [1.48254, 1.776331, 8.207658], [1.483108, 4.394159, 7.086861], [2.925155, 2.182767, 5.681866], [2.916474, 5.646592, 15.909789], [2.924032, 8.276644, 17.053186], [1.466158, 6.081277, 18.381412], [1.469004, 8.708933, 19.562212], [4.383496, 6.199169, 0.664396], [4.383872, 8.825035, 1.845093], [2.928908, 6.623419, 3.177268], [2.926912, 9.24984, 4.319287], [1.467577, 7.860253, 14.539532], [2.935605, 5.677403, 13.164793], [2.930729, 8.309856, 12.024578], [1.483038, 6.106094, 10.673894], [4.386479, 8.757789, 9.539782], [2.926435, 6.581041, 8.205036], [2.925504, 9.220487, 7.072056], [4.385365, 7.038198, 5.68779], [4.379999, 0.810993, 15.902067], [4.380999, 3.438536, 17.047437], [2.924651, 1.248531, 18.377454], [2.925448, 3.871954, 19.566929], [5.840155, 1.367378, 0.659285], [5.843857, 3.990925, 1.847904], [4.386105, 1.795164, 3.174559], [4.392503, 4.419588, 4.337273], [2.92409, 3.029199, 14.534068], [4.392598, 0.829056, 13.155109], [4.378523, 3.46496, 12.010685], [2.931074, 1.313707, 10.680231], [5.836292, 3.92171, 9.534719], [4.372953, 1.7756, 8.207939], [4.360039, 4.393652, 7.088369], [5.839943, 2.215398, 5.689724], [5.833361, 5.646678, 15.901861], [5.841194, 8.275694, 17.050781], [4.382762, 6.082201, 18.379519], [4.384914, 8.709146, 19.562564], [7.301098, 6.20106, 0.658991], [7.30132, 8.828053, 1.84197], [5.845918, 6.630895, 3.172201], [5.84424, 9.260592, 4.317143], [4.384114, 7.860581, 14.539441], [5.851226, 5.653678, 13.151847], [5.838177, 8.274213, 12.022206], [4.378607, 6.105732, 10.672888], [7.303401, 8.757861, 9.532175], [5.846315, 6.610811, 8.179063], [5.83118, 9.26285, 7.066185], [7.300393, 7.063744, 5.683726], [7.296294, 0.812294, 15.897761], [7.295976, 3.437386, 17.034829], [5.842492, 1.248241, 18.375252], [5.844105, 3.872466, 19.55782], [0.009407, 1.3671, 0.658729], [0.011826, 3.991149, 1.847551], [7.301459, 1.797046, 3.169586], [7.305529, 4.424904, 4.32116], [5.833931, 3.024175, 14.516675], [7.305953, 0.804203, 13.150996], [7.306578, 3.451262, 12.02386], [5.851578, 1.281338, 10.6865], [0.020936, 3.921715, 9.534401], [7.301914, 1.771041, 8.195739], [7.295691, 4.410173, 7.064326], [0.011103, 2.21631, 5.689619], [0.000145, 5.646691, 15.903232], [0.007085, 8.27653, 17.050016], [7.299909, 6.080604, 18.37725], [7.30251, 8.709691, 19.559762], [1.469193, 6.199816, 0.662715], [1.468305, 8.824839, 1.844299], [0.012569, 6.630933, 3.171856], [0.010319, 9.261044, 4.317536], [7.300151, 7.855348, 14.534006], [0.019865, 5.653831, 13.153407], [0.023128, 8.273821, 12.02213], [7.305816, 6.12109, 10.671092], [1.471861, 8.757978, 9.539563], [0.006709, 6.610758, 8.179404], [0.019695, 9.263023, 7.066605], [1.466065, 7.039445, 5.687904]]}, "relaxed_by_dft_angstrom": {"symbols": ["Au", "Au", "Au", "Au", "Au", "Au", "Au", "Au", "Au", "Au", "Au", "Au", "Pt", "Au", "Au", "Au", "Au", "Au", "Au", "Au", "Au", "Au", "Au", "Au", "Au", "Au", "Au", "Au", "Au", "Au", "Au", "Au", "Au", "Au", "Au", "Au", "Au", "Au", "Au", "Au", "Au", "Au", "Au", "Au", "Au", "Au", "Au", "Au", "Au", "Au", "Au", "Au", "Au", "Au", "Au", "Au", "Au", "Au", "Au", "Au", "Au", "Au", "Au", "Au", "Au", "Au", "Au", "Au", "Au", "Au", "Au", "Au", "Au", "Au", "Au", "Au", "Au", "Au", "Au", "Au", "Au", "Au", "Au", "Au", "Au", "Au", "Au", "Au", "Au", "Au", "Au", "Au", "Au", "Au", "Au", "Au"], "cell": [[8.748961, 0.0, 0.0], [0.0, 9.672341, 0.0], [-1.45816, 0.322411, 20.203903]], "positions": [[1.46452, 0.812017, 15.901076], [1.461814, 3.43899, 17.051639], [0.009337, 1.248776, 18.375135], [0.008482, 3.871739, 19.563731], [2.924358, 1.366439, 0.662401], [2.927109, 3.988815, 1.856905], [1.467833, 1.795276, 3.173794], [1.470339, 4.420196, 4.336311], [0.014759, 3.023991, 14.519531], [1.469382, 0.828527, 13.154257], [1.485039, 3.464579, 12.011685], [0.009944, 1.281546, 10.685724], [2.927434, 3.923039, 9.545474], [1.48254, 1.776331, 8.207658], [1.483108, 4.394159, 7.086861], [2.925155, 2.182767, 5.681866], [2.916474, 5.646592, 15.909789], [2.924032, 8.276644, 17.053186], [1.466158, 6.081277, 18.381412], [1.469004, 8.708933, 19.562212], [4.383496, 6.199169, 0.664396], [4.383872, 8.825035, 1.845093], [2.928908, 6.623419, 3.177268], [2.926912, 9.24984, 4.319287], [1.467577, 7.860253, 14.539532], [2.935605, 5.677403, 13.164793], [2.930729, 8.309856, 12.024578], [1.483038, 6.106094, 10.673894], [4.386479, 8.757789, 9.539782], [2.926435, 6.581041, 8.205036], [2.925504, 9.220487, 7.072056], [4.385365, 7.038198, 5.68779], [4.379999, 0.810993, 15.902067], [4.380999, 3.438536, 17.047437], [2.924651, 1.248531, 18.377454], [2.925448, 3.871954, 19.566929], [5.840155, 1.367378, 0.659285], [5.843857, 3.990925, 1.847904], [4.386105, 1.795164, 3.174559], [4.392503, 4.419588, 4.337273], [2.92409, 3.029199, 14.534068], [4.392598, 0.829056, 13.155109], [4.378523, 3.46496, 12.010685], [2.931074, 1.313707, 10.680231], [5.836292, 3.92171, 9.534719], [4.372953, 1.7756, 8.207939], [4.360039, 4.393652, 7.088369], [5.839943, 2.215398, 5.689724], [5.833361, 5.646678, 15.901861], [5.841194, 8.275694, 17.050781], [4.382762, 6.082201, 18.379519], [4.384914, 8.709146, 19.562564], [7.301098, 6.20106, 0.658991], [7.30132, 8.828053, 1.84197], [5.845918, 6.630895, 3.172201], [5.84424, 9.260592, 4.317143], [4.384114, 7.860581, 14.539441], [5.851226, 5.653678, 13.151847], [5.838177, 8.274213, 12.022206], [4.378607, 6.105732, 10.672888], [7.303401, 8.757861, 9.532175], [5.846315, 6.610811, 8.179063], [5.83118, 9.26285, 7.066185], [7.300393, 7.063744, 5.683726], [7.296294, 0.812294, 15.897761], [7.295976, 3.437386, 17.034829], [5.842492, 1.248241, 18.375252], [5.844105, 3.872466, 19.55782], [0.009407, 1.3671, 0.658729], [0.011826, 3.991149, 1.847551], [7.301459, 1.797046, 3.169586], [7.305529, 4.424904, 4.32116], [5.833931, 3.024175, 14.516675], [7.305953, 0.804203, 13.150996], [7.306578, 3.451262, 12.02386], [5.851578, 1.281338, 10.6865], [0.020936, 3.921715, 9.534401], [7.301914, 1.771041, 8.195739], [7.295691, 4.410173, 7.064326], [0.011103, 2.21631, 5.689619], [0.000145, 5.646691, 15.903232], [0.007085, 8.27653, 17.050016], [7.299909, 6.080604, 18.37725], [7.30251, 8.709691, 19.559762], [1.469193, 6.199816, 0.662715], [1.468305, 8.824839, 1.844299], [0.012569, 6.630933, 3.171856], [0.010319, 9.261044, 4.317536], [7.300151, 7.855348, 14.534006], [0.019865, 5.653831, 13.153407], [0.023128, 8.273821, 12.02213], [7.305816, 6.12109, 10.671092], [1.471861, 8.757978, 9.539563], [0.006709, 6.610758, 8.179404], [0.019695, 9.263023, 7.066605], [1.466065, 7.039445, 5.687904]]}}, {"cell": "Σ11(113) tilt boundary with one Pt", "site": "in place of one Au, 0.0 Å from site 1, with like sites only 2.75 Å apart, 11 neighbours at 2.73–2.95 Å and the next at 4.04", "energy_from_the_grain_eV": 0.1, "k_mesh": [4, 4, 2], "energy_eV": -1263068.2307741875, "stress_GPa": [[1.7118, 0.0172, -0.0669], [0.0172, 1.285, -0.1301], [-0.0669, -0.1301, 0.3917]], "total_site_moment_bohr_magnetons": 0.0, "start_made_by": "relaxation in the learned potential PET-OMat", "start_angstrom": {"symbols": ["Au", "Au", "Au", "Au", "Au", "Au", "Au", "Au", "Au", "Au", "Au", "Au", "Au", "Au", "Au", "Au", "Au", "Au", "Au", "Au", "Au", "Au", "Au", "Au", "Au", "Au", "Au", "Au", "Au", "Au", "Au", "Au", "Au", "Au", "Au", "Au", "Au", "Au", "Au", "Au", "Au", "Au", "Au", "Au", "Au", "Au", "Au", "Au", "Au", "Au", "Au", "Au", "Au", "Au", "Au", "Au", "Au", "Au", "Au", "Au", "Au", "Au", "Au", "Au", "Au", "Au", "Au", "Au", "Au", "Au", "Au", "Pt", "Au", "Au", "Au", "Au", "Au", "Au", "Au", "Au", "Au", "Au", "Au", "Au", "Au", "Au", "Au", "Au", "Au", "Au", "Au", "Au", "Au", "Au", "Au", "Au"], "cell": [[8.748961, 0.0, 0.0], [0.0, 9.672341, 0.0], [-1.45816, 0.322411, 20.203903]], "positions": [[1.46565, 0.819763, 15.908227], [1.462508, 3.438237, 17.075743], [0.010016, 1.23595, 18.385747], [0.003902, 3.850755, 19.585302], [2.923405, 1.319193, 0.671347], [2.925509, 3.952739, 1.861329], [1.472366, 1.760485, 3.168154], [1.451688, 4.399542, 4.323831], [0.01164, 3.042004, 14.544729], [1.4725, 0.854325, 13.159444], [1.471663, 3.48864, 12.02893], [0.0161, 1.323226, 10.677517], [2.929823, 3.938063, 9.539131], [1.467905, 1.770587, 8.176525], [1.473943, 4.410102, 7.068997], [2.925244, 2.201092, 5.676275], [2.914635, 5.650407, 15.908299], [2.924049, 8.275079, 17.054343], [1.46569, 6.067972, 18.387006], [1.469167, 8.683434, 19.568999], [4.383594, 6.168364, 0.669507], [4.390194, 8.774511, 1.855011], [2.928051, 6.59022, 3.186445], [2.924795, 9.231533, 4.316837], [1.468317, 7.875843, 14.54233], [2.936099, 5.685187, 13.160605], [2.930758, 8.324411, 12.033978], [1.471533, 6.150987, 10.684365], [4.392067, 8.781954, 9.535623], [2.926741, 6.614486, 8.197526], [2.928836, 9.243207, 7.062334], [4.38252, 7.042394, 5.687409], [4.381145, 0.818786, 15.908307], [4.378429, 3.439341, 17.055795], [2.924471, 1.235576, 18.385765], [2.926959, 3.850912, 19.584781], [5.838088, 1.337708, 0.664719], [5.849297, 3.962681, 1.848975], [4.377784, 1.760631, 3.168012], [4.407736, 4.398965, 4.323899], [2.922121, 3.039872, 14.544747], [4.389934, 0.855179, 13.15897], [4.392162, 3.488824, 12.027075], [2.932216, 1.314493, 10.680386], [5.856017, 3.950924, 9.518966], [4.391974, 1.769873, 8.175678], [4.373376, 4.409972, 7.069351], [5.851064, 2.228001, 5.661517], [5.832556, 5.653579, 15.905454], [5.841785, 8.276887, 17.05252], [4.378684, 6.072557, 18.378785], [4.383733, 8.690635, 19.563439], [7.299219, 6.188429, 0.652842], [7.299881, 8.808664, 1.848811], [5.856239, 6.586517, 3.17879], [5.844971, 9.237555, 4.314624], [4.385139, 7.878216, 14.540986], [5.852197, 5.689902, 13.157379], [5.846953, 8.328087, 12.03199], [4.390562, 6.151369, 10.682752], [7.305008, 8.787163, 9.532661], [5.848414, 6.609237, 8.182527], [5.852846, 9.243781, 7.052203], [7.29995, 6.993128, 5.662898], [7.298578, 0.819018, 15.906223], [7.295768, 3.438939, 17.055445], [5.84245, 1.237407, 18.383065], [5.840316, 3.858428, 19.561775], [0.008992, 1.337263, 0.665571], [0.001284, 3.962822, 1.849955], [7.299538, 1.785141, 3.172163], [7.304159, 4.391777, 4.273704], [5.839981, 3.042644, 14.537702], [7.306103, 0.856943, 13.156973], [7.306881, 3.492083, 12.028002], [5.84808, 1.323473, 10.677421], [0.004343, 3.950961, 9.519603], [7.304268, 1.783928, 8.176232], [7.297429, 4.407829, 7.004964], [-0.000152, 2.227189, 5.661906], [0.000618, 5.650503, 15.90859], [0.00957, 8.275342, 17.054454], [7.300395, 6.071551, 18.379874], [7.303151, 8.690635, 19.563117], [1.466748, 6.168544, 0.668714], [1.460644, 8.773908, 1.855566], [-0.000276, 6.587157, 3.177908], [0.003944, 9.236752, 4.315718], [7.301362, 7.878817, 14.540037], [0.01899, 5.689121, 13.160396], [0.015115, 8.327838, 12.032445], [7.306431, 6.159137, 10.681357], [1.469994, 8.781287, 9.536487], [0.00595, 6.609282, 8.182208], [0.005464, 9.244761, 7.053647], [1.468349, 7.042988, 5.687373]]}, "relaxed_by_dft_angstrom": {"symbols": ["Au", "Au", "Au", "Au", "Au", "Au", "Au", "Au", "Au", "Au", "Au", "Au", "Au", "Au", "Au", "Au", "Au", "Au", "Au", "Au", "Au", "Au", "Au", "Au", "Au", "Au", "Au", "Au", "Au", "Au", "Au", "Au", "Au", "Au", "Au", "Au", "Au", "Au", "Au", "Au", "Au", "Au", "Au", "Au", "Au", "Au", "Au", "Au", "Au", "Au", "Au", "Au", "Au", "Au", "Au", "Au", "Au", "Au", "Au", "Au", "Au", "Au", "Au", "Au", "Au", "Au", "Au", "Au", "Au", "Au", "Au", "Pt", "Au", "Au", "Au", "Au", "Au", "Au", "Au", "Au", "Au", "Au", "Au", "Au", "Au", "Au", "Au", "Au", "Au", "Au", "Au", "Au", "Au", "Au", "Au", "Au"], "cell": [[8.748961, 0.0, 0.0], [0.0, 9.672341, 0.0], [-1.45816, 0.322411, 20.203903]], "positions": [[1.46565, 0.819763, 15.908227], [1.462508, 3.438237, 17.075743], [0.010016, 1.23595, 18.385747], [0.003902, 3.850755, 19.585302], [2.923405, 1.319193, 0.671347], [2.925509, 3.952739, 1.861329], [1.472366, 1.760485, 3.168154], [1.451688, 4.399542, 4.323831], [0.01164, 3.042004, 14.544729], [1.4725, 0.854325, 13.159444], [1.471663, 3.48864, 12.02893], [0.0161, 1.323226, 10.677517], [2.929823, 3.938063, 9.539131], [1.467905, 1.770587, 8.176525], [1.473943, 4.410102, 7.068997], [2.925244, 2.201092, 5.676275], [2.914635, 5.650407, 15.908299], [2.924049, 8.275079, 17.054343], [1.46569, 6.067972, 18.387006], [1.469167, 8.683434, 19.568999], [4.383594, 6.168364, 0.669507], [4.390194, 8.774511, 1.855011], [2.928051, 6.59022, 3.186445], [2.924795, 9.231533, 4.316837], [1.468317, 7.875843, 14.54233], [2.936099, 5.685187, 13.160605], [2.930758, 8.324411, 12.033978], [1.471533, 6.150987, 10.684365], [4.392067, 8.781954, 9.535623], [2.926741, 6.614486, 8.197526], [2.928836, 9.243207, 7.062334], [4.38252, 7.042394, 5.687409], [4.381145, 0.818786, 15.908307], [4.378429, 3.439341, 17.055795], [2.924471, 1.235576, 18.385765], [2.926959, 3.850912, 19.584781], [5.838088, 1.337708, 0.664719], [5.849297, 3.962681, 1.848975], [4.377784, 1.760631, 3.168012], [4.407736, 4.398965, 4.323899], [2.922121, 3.039872, 14.544747], [4.389934, 0.855179, 13.15897], [4.392162, 3.488824, 12.027075], [2.932216, 1.314493, 10.680386], [5.856017, 3.950924, 9.518966], [4.391974, 1.769873, 8.175678], [4.373376, 4.409972, 7.069351], [5.851064, 2.228001, 5.661517], [5.832556, 5.653579, 15.905454], [5.841785, 8.276887, 17.05252], [4.378684, 6.072557, 18.378785], [4.383733, 8.690635, 19.563439], [7.299219, 6.188429, 0.652842], [7.299881, 8.808664, 1.848811], [5.856239, 6.586517, 3.17879], [5.844971, 9.237555, 4.314624], [4.385139, 7.878216, 14.540986], [5.852197, 5.689902, 13.157379], [5.846953, 8.328087, 12.03199], [4.390562, 6.151369, 10.682752], [7.305008, 8.787163, 9.532661], [5.848414, 6.609237, 8.182527], [5.852846, 9.243781, 7.052203], [7.29995, 6.993128, 5.662898], [7.298578, 0.819018, 15.906223], [7.295768, 3.438939, 17.055445], [5.84245, 1.237407, 18.383065], [5.840316, 3.858428, 19.561775], [0.008992, 1.337263, 0.665571], [0.001284, 3.962822, 1.849955], [7.299538, 1.785141, 3.172163], [7.304159, 4.391777, 4.273704], [5.839981, 3.042644, 14.537702], [7.306103, 0.856943, 13.156973], [7.306881, 3.492083, 12.028002], [5.84808, 1.323473, 10.677421], [0.004343, 3.950961, 9.519603], [7.304268, 1.783928, 8.176232], [7.297429, 4.407829, 7.004964], [-0.000152, 2.227189, 5.661906], [0.000618, 5.650503, 15.90859], [0.00957, 8.275342, 17.054454], [7.300395, 6.071551, 18.379874], [7.303151, 8.690635, 19.563117], [1.466748, 6.168544, 0.668714], [1.460644, 8.773908, 1.855566], [-0.000276, 6.587157, 3.177908], [0.003944, 9.236752, 4.315718], [7.301362, 7.878817, 14.540037], [0.01899, 5.689121, 13.160396], [0.015115, 8.327838, 12.032445], [7.306431, 6.159137, 10.681357], [1.469994, 8.781287, 9.536487], [0.00595, 6.609282, 8.182208], [0.005464, 9.244761, 7.053647], [1.468349, 7.042988, 5.687373]]}}, {"cell": "Σ11(113) tilt boundary with one Pt", "site": "in place of one Au, 0.0 Å from site 3, with like sites only 2.92 Å apart, 12 neighbours at 2.90–2.98 Å and the next at 4.19", "energy_from_the_grain_eV": 0.138, "k_mesh": [4, 4, 2], "energy_eV": -1263068.1917188186, "stress_GPa": [[1.7396, 0.0164, -0.0629], [0.0164, 1.2416, -0.0984], [-0.0629, -0.0984, 0.4235]], "total_site_moment_bohr_magnetons": 0.0, "start_made_by": "relaxation in the learned potential PET-OMat", "start_angstrom": {"symbols": ["Au", "Au", "Au", "Au", "Au", "Au", "Au", "Au", "Au", "Au", "Au", "Au", "Au", "Au", "Au", "Au", "Au", "Au", "Au", "Au", "Au", "Au", "Au", "Au", "Au", "Au", "Au", "Au", "Au", "Au", "Au", "Pt", "Au", "Au", "Au", "Au", "Au", "Au", "Au", "Au", "Au", "Au", "Au", "Au", "Au", "Au", "Au", "Au", "Au", "Au", "Au", "Au", "Au", "Au", "Au", "Au", "Au", "Au", "Au", "Au", "Au", "Au", "Au", "Au", "Au", "Au", "Au", "Au", "Au", "Au", "Au", "Au", "Au", "Au", "Au", "Au", "Au", "Au", "Au", "Au", "Au", "Au", "Au", "Au", "Au", "Au", "Au", "Au", "Au", "Au", "Au", "Au", "Au", "Au", "Au", "Au"], "cell": [[8.748961, 0.0, 0.0], [0.0, 9.672341, 0.0], [-1.45816, 0.322411, 20.203903]], "positions": [[1.463997, 0.824509, 15.907699], [1.46284, 3.453067, 17.055116], [0.008711, 1.25001, 18.380728], [0.009606, 3.871855, 19.567997], [2.92423, 1.363307, 0.660489], [2.92993, 3.984014, 1.848624], [1.47553, 1.758048, 3.175708], [1.471161, 4.385085, 4.31455], [0.008521, 3.041661, 14.54085], [1.472053, 0.847369, 13.160658], [1.473324, 3.479407, 12.028985], [0.014274, 1.293147, 10.682746], [2.930337, 3.932201, 9.53043], [1.476242, 1.728738, 8.182586], [1.460775, 4.365454, 7.063335], [2.927688, 2.197179, 5.680198], [2.917154, 5.662082, 15.904628], [2.924275, 8.285872, 17.053394], [1.465176, 6.088116, 18.382951], [1.467551, 8.708066, 19.560898], [4.384607, 6.203844, 0.671064], [4.383851, 8.830445, 1.835518], [2.936889, 6.622663, 3.194896], [2.942509, 9.235839, 4.319725], [1.467403, 7.875707, 14.538048], [2.933705, 5.685544, 13.15385], [2.929281, 8.319055, 12.032678], [1.477144, 6.136692, 10.662811], [4.387181, 8.77862, 9.54274], [2.932903, 6.595654, 8.162026], [2.942087, 9.217613, 7.056519], [4.383347, 7.066601, 5.68162], [4.380552, 0.824681, 15.908181], [4.380172, 3.452114, 17.053804], [2.925111, 1.255245, 18.380094], [2.9263, 3.878283, 19.565504], [5.841232, 1.363992, 0.660574], [5.843014, 3.984317, 1.848894], [4.384669, 1.80763, 3.176182], [4.390246, 4.445216, 4.32841], [2.924031, 3.045107, 14.53989], [4.389411, 0.852949, 13.160879], [4.389725, 3.486288, 12.029481], [2.930619, 1.308536, 10.68359], [5.843427, 3.932027, 9.531026], [4.386447, 1.779471, 8.179919], [4.380273, 4.423632, 7.048043], [5.839908, 2.197135, 5.679762], [5.834936, 5.66007, 15.906858], [5.840781, 8.282051, 17.057075], [4.383409, 6.088809, 18.383835], [4.38654, 8.708468, 19.563407], [7.295802, 6.192397, 0.682024], [7.297624, 8.810162, 1.848311], [5.838299, 6.62415, 3.195743], [5.826716, 9.237519, 4.318896], [4.384304, 7.879459, 14.540411], [5.852068, 5.685019, 13.154738], [5.847615, 8.317987, 12.033229], [4.388183, 6.149791, 10.673548], [7.299959, 8.75725, 9.530511], [5.834149, 6.595369, 8.163092], [5.82623, 9.216583, 7.055666], [7.285051, 7.006552, 5.680924], [7.296274, 0.821136, 15.908164], [7.296049, 3.449445, 17.053849], [5.842919, 1.250007, 18.381197], [5.842781, 3.872382, 19.566856], [0.008371, 1.350573, 0.662654], [0.011686, 3.961766, 1.848657], [7.295029, 1.758444, 3.175481], [7.309394, 4.385888, 4.314323], [5.84067, 3.044053, 14.53909], [7.305987, 0.846613, 13.161021], [7.305901, 3.479956, 12.029422], [5.847647, 1.307895, 10.683269], [0.012353, 3.907367, 9.532351], [7.296054, 1.727943, 8.181782], [7.298575, 4.364812, 7.063528], [0.010039, 2.166746, 5.681821], [-0.00131, 5.658489, 15.90054], [0.007557, 8.280914, 17.052831], [7.300197, 6.083779, 18.393508], [7.302581, 8.700986, 19.568215], [1.473802, 6.192695, 0.682337], [1.471684, 8.810069, 1.848508], [0.013157, 6.602467, 3.182103], [0.009798, 9.221426, 4.318773], [7.30008, 7.874388, 14.540042], [0.018512, 5.68334, 13.144298], [0.013977, 8.312479, 12.027251], [7.300327, 6.137124, 10.662629], [1.474336, 8.757511, 9.530661], [0.009391, 6.572608, 8.175804], [0.009716, 9.199739, 7.05786], [1.481663, 7.006839, 5.680652]]}, "relaxed_by_dft_angstrom": {"symbols": ["Au", "Au", "Au", "Au", "Au", "Au", "Au", "Au", "Au", "Au", "Au", "Au", "Au", "Au", "Au", "Au", "Au", "Au", "Au", "Au", "Au", "Au", "Au", "Au", "Au", "Au", "Au", "Au", "Au", "Au", "Au", "Pt", "Au", "Au", "Au", "Au", "Au", "Au", "Au", "Au", "Au", "Au", "Au", "Au", "Au", "Au", "Au", "Au", "Au", "Au", "Au", "Au", "Au", "Au", "Au", "Au", "Au", "Au", "Au", "Au", "Au", "Au", "Au", "Au", "Au", "Au", "Au", "Au", "Au", "Au", "Au", "Au", "Au", "Au", "Au", "Au", "Au", "Au", "Au", "Au", "Au", "Au", "Au", "Au", "Au", "Au", "Au", "Au", "Au", "Au", "Au", "Au", "Au", "Au", "Au", "Au"], "cell": [[8.748961, 0.0, 0.0], [0.0, 9.672341, 0.0], [-1.45816, 0.322411, 20.203903]], "positions": [[1.463997, 0.824509, 15.907699], [1.46284, 3.453067, 17.055116], [0.008711, 1.25001, 18.380728], [0.009606, 3.871855, 19.567997], [2.92423, 1.363307, 0.660489], [2.92993, 3.984014, 1.848624], [1.47553, 1.758048, 3.175708], [1.471161, 4.385085, 4.31455], [0.008521, 3.041661, 14.54085], [1.472053, 0.847369, 13.160658], [1.473324, 3.479407, 12.028985], [0.014274, 1.293147, 10.682746], [2.930337, 3.932201, 9.53043], [1.476242, 1.728738, 8.182586], [1.460775, 4.365454, 7.063335], [2.927688, 2.197179, 5.680198], [2.917154, 5.662082, 15.904628], [2.924275, 8.285872, 17.053394], [1.465176, 6.088116, 18.382951], [1.467551, 8.708066, 19.560898], [4.384607, 6.203844, 0.671064], [4.383851, 8.830445, 1.835518], [2.936889, 6.622663, 3.194896], [2.942509, 9.235839, 4.319725], [1.467403, 7.875707, 14.538048], [2.933705, 5.685544, 13.15385], [2.929281, 8.319055, 12.032678], [1.477144, 6.136692, 10.662811], [4.387181, 8.77862, 9.54274], [2.932903, 6.595654, 8.162026], [2.942087, 9.217613, 7.056519], [4.383347, 7.066601, 5.68162], [4.380552, 0.824681, 15.908181], [4.380172, 3.452114, 17.053804], [2.925111, 1.255245, 18.380094], [2.9263, 3.878283, 19.565504], [5.841232, 1.363992, 0.660574], [5.843014, 3.984317, 1.848894], [4.384669, 1.80763, 3.176182], [4.390246, 4.445216, 4.32841], [2.924031, 3.045107, 14.53989], [4.389411, 0.852949, 13.160879], [4.389725, 3.486288, 12.029481], [2.930619, 1.308536, 10.68359], [5.843427, 3.932027, 9.531026], [4.386447, 1.779471, 8.179919], [4.380273, 4.423632, 7.048043], [5.839908, 2.197135, 5.679762], [5.834936, 5.66007, 15.906858], [5.840781, 8.282051, 17.057075], [4.383409, 6.088809, 18.383835], [4.38654, 8.708468, 19.563407], [7.295802, 6.192397, 0.682024], [7.297624, 8.810162, 1.848311], [5.838299, 6.62415, 3.195743], [5.826716, 9.237519, 4.318896], [4.384304, 7.879459, 14.540411], [5.852068, 5.685019, 13.154738], [5.847615, 8.317987, 12.033229], [4.388183, 6.149791, 10.673548], [7.299959, 8.75725, 9.530511], [5.834149, 6.595369, 8.163092], [5.82623, 9.216583, 7.055666], [7.285051, 7.006552, 5.680924], [7.296274, 0.821136, 15.908164], [7.296049, 3.449445, 17.053849], [5.842919, 1.250007, 18.381197], [5.842781, 3.872382, 19.566856], [0.008371, 1.350573, 0.662654], [0.011686, 3.961766, 1.848657], [7.295029, 1.758444, 3.175481], [7.309394, 4.385888, 4.314323], [5.84067, 3.044053, 14.53909], [7.305987, 0.846613, 13.161021], [7.305901, 3.479956, 12.029422], [5.847647, 1.307895, 10.683269], [0.012353, 3.907367, 9.532351], [7.296054, 1.727943, 8.181782], [7.298575, 4.364812, 7.063528], [0.010039, 2.166746, 5.681821], [-0.00131, 5.658489, 15.90054], [0.007557, 8.280914, 17.052831], [7.300197, 6.083779, 18.393508], [7.302581, 8.700986, 19.568215], [1.473802, 6.192695, 0.682337], [1.471684, 8.810069, 1.848508], [0.013157, 6.602467, 3.182103], [0.009798, 9.221426, 4.318773], [7.30008, 7.874388, 14.540042], [0.018512, 5.68334, 13.144298], [0.013977, 8.312479, 12.027251], [7.300327, 6.137124, 10.662629], [1.474336, 8.757511, 9.530661], [0.009391, 6.572608, 8.175804], [0.009716, 9.199739, 7.05786], [1.481663, 7.006839, 5.680652]]}}, {"cell": "clean Σ5(100) twist boundary", "k_mesh": [4, 4, 2], "energy_eV": -1316346.947718376, "stress_GPa": [[1.8846, -0.038, -0.0541], [-0.038, 1.7833, 0.018], [-0.0541, 0.018, 0.1908]], "total_site_moment_bohr_magnetons": 0.0, "start_made_by": "relaxation in the learned potential PET-OMat", "start_angstrom": {"symbols": ["Au", "Au", "Au", "Au", "Au", "Au", "Au", "Au", "Au", "Au", "Au", "Au", "Au", "Au", "Au", "Au", "Au", "Au", "Au", "Au", "Au", "Au", "Au", "Au", "Au", "Au", "Au", "Au", "Au", "Au", "Au", "Au", "Au", "Au", "Au", "Au", "Au", "Au", "Au", "Au", "Au", "Au", "Au", "Au", "Au", "Au", "Au", "Au", "Au", "Au", "Au", "Au", "Au", "Au", "Au", "Au", "Au", "Au", "Au", "Au", "Au", "Au", "Au", "Au", "Au", "Au", "Au", "Au", "Au", "Au", "Au", "Au", "Au", "Au", "Au", "Au", "Au", "Au", "Au", "Au", "Au", "Au", "Au", "Au", "Au", "Au", "Au", "Au", "Au", "Au", "Au", "Au", "Au", "Au", "Au", "Au", "Au", "Au", "Au", "Au"], "cell": [[8.748961, -2.91632, 0.0], [2.91632, 8.748961, 0.0], [1.749792, -0.583264, 21.268301]], "positions": [[10.52832, 2.248546, 17.20622], [4.685574, 2.324675, 16.860195], [4.673985, 5.31329, 17.206249], [7.675675, 2.337467, 17.205697], [10.43812, -0.601266, 17.205359], [11.928068, 3.802462, 19.191777], [6.127068, 3.735578, 19.197805], [9.05504, 0.870618, 19.289798], [3.24663, 0.924336, 19.188972], [3.276237, 3.7679, 19.193999], [0.018773, 0.001207, 0.010574], [10.527249, -0.582976, 21.277035], [10.520151, 2.338549, 21.267928], [2.93247, 2.913242, 0.02152], [2.925372, 5.834768, 0.012413], [1.524553, 1.449329, 2.097671], [10.176384, 1.483891, 2.09545], [10.205991, 4.327455, 2.100476], [4.397581, 4.381173, 1.99965], [7.325553, 1.516214, 2.091643], [2.9243, 3.003246, 4.083229], [3.014501, 5.853057, 4.08409], [5.776946, 2.914324, 4.083752], [8.778636, -0.061499, 4.0832], [8.767047, 2.927117, 4.429254], [2.695462, 1.97962, 14.71824], [10.855504, 3.252784, 14.71735], [4.333188, 4.31359, 14.71738], [6.668658, 2.67314, 14.717902], [9.053063, 0.868845, 15.063404], [4.685056, 2.32728, 12.633801], [4.145741, 6.396571, 12.731822], [9.364015, -1.114792, 12.734627], [8.74641, 2.862464, 12.725794], [11.046468, 1.177823, 12.729601], [9.642631, -3.206745, 10.644724], [9.058894, 0.871101, 10.633778], [2.635133, 2.047729, 10.646564], [10.817488, 3.204062, 10.642885], [4.393726, 4.380691, 10.655671], [8.767564, 2.924512, 8.655648], [2.406153, 4.073968, 8.559848], [4.706211, 2.389328, 8.563655], [4.088606, 6.366584, 8.554822], [9.30688, -1.14478, 8.557627], [10.757159, 3.272172, 6.571209], [4.399557, 4.382946, 6.226045], [6.783963, 2.578652, 6.571547], [9.119432, 0.938202, 6.572069], [2.597117, 1.999008, 6.572098], [4.695679, -0.667775, 17.20622], [10.518215, 5.240995, 16.860195], [7.590305, -0.519351, 17.206249], [1.843034, -0.578853, 17.205697], [7.521799, 5.231375, 17.205359], [6.095427, 0.886142, 19.191777], [9.043388, -2.097063, 19.197805], [6.138719, 6.703259, 19.289798], [9.079271, 3.840657, 19.188972], [9.108878, 6.684221, 19.193999], [5.851414, 2.917528, 0.010574], [7.610928, 5.249665, 21.277035], [4.68751, -0.577771, 21.267928], [8.765111, 5.829563, 0.02152], [5.841692, 0.002127, 0.012413], [7.357194, 4.36565, 2.097671], [4.343743, -1.432429, 2.09545], [4.37335, 1.411135, 2.100476], [7.313901, -1.451468, 1.99965], [4.409232, 7.348855, 2.091643], [8.756941, 5.919566, 4.083229], [5.930821, 0.020416, 4.08409], [11.609587, 5.830644, 4.083752], [5.862316, 5.771142, 4.0832], [2.934406, 0.010796, 4.429254], [8.528103, 4.89594, 14.71824], [5.022863, 0.336463, 14.71735], [7.249509, -1.519051, 14.71738], [9.584978, -3.159501, 14.717902], [6.136743, 6.701486, 15.063404], [10.517697, 5.2436, 12.633801], [7.062061, 0.56393, 12.731822], [6.447695, 4.717849, 12.734627], [2.913769, -0.053857, 12.725794], [5.213827, -1.738497, 12.729601], [6.72631, 2.625896, 10.644724], [6.142574, 6.703742, 10.633778], [8.467774, 4.96405, 10.646564], [4.984847, 0.287742, 10.642885], [7.310047, -1.45195, 10.655671], [2.934923, 0.008191, 8.655648], [5.322473, -1.758673, 8.559848], [10.538852, 5.305648, 8.563655], [7.004926, 0.533943, 8.554822], [6.39056, 4.687861, 8.557627], [4.924518, 0.355851, 6.571209], [7.315878, -1.449695, 6.226045], [3.867642, 8.411293, 6.571547], [6.203112, 6.770843, 6.572069], [8.429758, 4.915328, 6.572098]]}, "relaxed_by_dft_angstrom": {"symbols": ["Au", "Au", "Au", "Au", "Au", "Au", "Au", "Au", "Au", "Au", "Au", "Au", "Au", "Au", "Au", "Au", "Au", "Au", "Au", "Au", "Au", "Au", "Au", "Au", "Au", "Au", "Au", "Au", "Au", "Au", "Au", "Au", "Au", "Au", "Au", "Au", "Au", "Au", "Au", "Au", "Au", "Au", "Au", "Au", "Au", "Au", "Au", "Au", "Au", "Au", "Au", "Au", "Au", "Au", "Au", "Au", "Au", "Au", "Au", "Au", "Au", "Au", "Au", "Au", "Au", "Au", "Au", "Au", "Au", "Au", "Au", "Au", "Au", "Au", "Au", "Au", "Au", "Au", "Au", "Au", "Au", "Au", "Au", "Au", "Au", "Au", "Au", "Au", "Au", "Au", "Au", "Au", "Au", "Au", "Au", "Au", "Au", "Au", "Au", "Au"], "cell": [[8.748961, -2.91632, 0.0], [2.91632, 8.748961, 0.0], [1.749792, -0.583264, 21.268301]], "positions": [[10.526207, 2.264002, 17.208182], [4.684093, 2.327112, 16.847706], [4.674184, 5.304876, 17.207951], [7.659124, 2.337966, 17.210229], [10.451172, -0.59909, 17.207412], [11.932421, 3.810074, 19.191038], [6.125629, 3.748337, 19.205041], [9.05925, 0.8701, 19.289341], [3.245659, 0.915497, 19.188831], [3.271506, 3.769402, 19.191925], [0.018774, 0.001207, 0.010574], [10.532606, -0.584734, 21.27878], [10.524332, 2.340078, 21.271041], [2.928289, 2.911713, 0.018408], [2.920015, 5.836526, 0.010669], [1.5202, 1.441717, 2.098411], [10.181115, 1.48239, 2.097524], [10.206961, 4.336295, 2.100617], [4.393371, 4.381691, 2.000107], [7.326992, 1.503454, 2.084407], [2.926414, 2.98779, 4.081267], [3.001449, 5.850881, 4.082037], [5.793497, 2.913825, 4.07922], [8.778437, -0.053084, 4.081498], [8.768527, 2.92468, 4.441743], [2.686326, 1.989192, 14.716188], [10.850295, 3.246172, 14.715649], [4.344153, 4.324686, 14.715418], [6.682198, 2.663608, 14.71337], [9.05571, 0.869907, 15.075893], [4.681378, 2.329391, 12.634258], [4.146825, 6.405272, 12.732562], [9.359488, -1.122446, 12.734768], [8.755216, 2.871808, 12.718558], [11.051153, 1.176186, 12.731675], [9.642631, -3.206745, 10.644724], [9.061322, 0.867369, 10.63689], [2.629792, 2.049537, 10.64482], [10.822828, 3.202255, 10.644629], [4.391299, 4.384423, 10.652558], [8.771243, 2.922401, 8.655191], [2.401467, 4.075605, 8.557774], [4.697404, 2.379983, 8.570891], [4.093133, 6.374237, 8.554681], [9.305796, -1.153481, 8.556887], [10.766295, 3.262599, 6.573261], [4.396911, 4.381885, 6.213555], [6.770423, 2.588183, 6.576078], [9.108468, 0.927105, 6.574031], [2.602325, 2.005619, 6.5738], [4.693566, -0.652319, 17.208182], [10.516734, 5.243432, 16.847706], [7.590505, -0.527765, 17.207951], [1.826484, -0.578354, 17.210229], [7.534852, 5.233551, 17.207412], [6.09978, 0.893754, 19.191038], [9.041949, -2.084303, 19.205041], [6.142929, 6.702741, 19.289341], [9.0783, 3.831817, 19.188831], [9.104147, 6.685722, 19.191925], [5.851414, 2.917528, 0.010574], [7.616285, 5.247906, 21.27878], [4.691691, -0.576242, 21.271041], [8.760929, 5.828033, 0.018408], [5.836336, 0.003885, 0.010669], [7.352841, 4.358038, 2.098411], [4.348474, -1.433931, 2.097524], [4.374321, 1.419974, 2.100617], [7.309692, -1.450949, 2.000107], [4.410671, 7.336095, 2.084407], [8.759055, 5.90411, 4.081267], [5.917769, 0.018241, 4.082037], [11.626137, 5.830146, 4.07922], [5.862116, 5.779556, 4.081498], [2.935887, 0.008359, 4.441743], [8.518966, 4.905513, 14.716188], [5.017655, 0.329852, 14.715649], [7.260473, -1.507954, 14.715418], [9.598518, -3.169032, 14.71337], [6.139389, 6.702547, 15.075893], [10.514018, 5.245711, 12.634258], [7.063145, 0.572632, 12.732562], [6.443167, 4.710195, 12.734768], [2.922576, -0.044512, 12.718558], [5.218513, -1.740134, 12.731675], [6.72631, 2.625896, 10.644724], [6.145001, 6.700009, 10.63689], [8.462433, 4.965857, 10.64482], [4.990188, 0.285934, 10.644629], [7.307619, -1.448218, 10.652558], [2.938603, 0.00608, 8.655191], [5.317788, -1.757035, 8.557774], [10.530045, 5.296304, 8.570891], [7.009453, 0.541597, 8.554681], [6.389475, 4.67916, 8.556887], [4.933654, 0.346279, 6.573261], [7.313232, -1.450756, 6.213555], [3.854103, 8.420824, 6.576078], [6.192147, 6.759746, 6.574031], [8.434966, 4.92194, 6.5738]]}}, {"cell": "Σ5(100) twist boundary with one Pt", "site": "in place of one Au, 0.0 Å from site 5, 12 neighbours at 2.84–2.91 Å and the next at 4.07", "energy_from_the_grain_eV": 0.014, "k_mesh": [4, 4, 2], "energy_eV": -1315720.1607047878, "stress_GPa": [[2.1303, -0.0457, -0.0262], [-0.0457, 2.0236, 0.0228], [-0.0262, 0.0228, 0.3688]], "total_site_moment_bohr_magnetons": 0.0, "start_made_by": "relaxation in the learned potential PET-OMat", "start_angstrom": {"symbols": ["Au", "Au", "Au", "Au", "Au", "Au", "Au", "Au", "Au", "Au", "Au", "Au", "Au", "Au", "Au", "Au", "Au", "Au", "Au", "Au", "Au", "Au", "Au", "Au", "Au", "Au", "Au", "Au", "Au", "Au", "Au", "Au", "Au", "Au", "Au", "Au", "Au", "Au", "Au", "Au", "Au", "Au", "Au", "Au", "Au", "Au", "Au", "Au", "Au", "Au", "Au", "Au", "Au", "Au", "Au", "Au", "Au", "Au", "Au", "Au", "Au", "Au", "Au", "Au", "Au", "Au", "Au", "Au", "Au", "Au", "Au", "Au", "Au", "Au", "Au", "Au", "Au", "Au", "Au", "Au", "Pt", "Au", "Au", "Au", "Au", "Au", "Au", "Au", "Au", "Au", "Au", "Au", "Au", "Au", "Au", "Au", "Au", "Au", "Au", "Au"], "cell": [[8.748961, -2.91632, 0.0], [2.91632, 8.748961, 0.0], [1.749792, -0.583264, 21.268301]], "positions": [[10.549435, 2.263022, 17.191822], [4.684361, 2.330343, 16.851332], [4.689232, 5.310423, 17.206462], [7.668049, 2.327686, 17.206922], [10.450653, -0.589588, 17.206665], [11.943722, 3.814507, 19.186708], [6.135604, 3.746133, 19.206038], [9.065582, 0.872617, 19.285579], [3.248292, 0.917888, 19.188634], [3.279879, 3.773265, 19.192664], [0.024135, 0.007018, 0.009497], [10.536899, -0.579946, 21.279895], [10.533206, 2.342986, 21.271428], [2.935207, 2.913327, 0.021487], [2.929064, 5.839, 0.010727], [1.525647, 1.44794, 2.101287], [10.186959, 1.486764, 2.103351], [10.215301, 4.341045, 2.100633], [4.399807, 4.384304, 2.005786], [7.330333, 1.504801, 2.088735], [2.930928, 2.990538, 4.092931], [3.007028, 5.856021, 4.087011], [5.80001, 2.920254, 4.087927], [8.781391, -0.046797, 4.08833], [8.764741, 2.924218, 4.450248], [2.686106, 1.933879, 14.724247], [10.786796, 3.265191, 14.698346], [4.278168, 4.328549, 14.726009], [6.679261, 2.731653, 14.72489], [9.055793, 0.872623, 15.073046], [4.680175, 2.335639, 12.657263], [4.082579, 6.411195, 12.721747], [9.357205, -1.179927, 12.720403], [8.751676, 2.943092, 12.702745], [10.999742, 1.137374, 12.755135], [9.6344, -3.216482, 10.657884], [9.057958, 0.873797, 10.648101], [2.633089, 2.035722, 10.669162], [10.807227, 3.217644, 10.656706], [4.367695, 4.386245, 10.673574], [8.764263, 2.933136, 8.66349], [2.385255, 4.08161, 8.585409], [4.690153, 2.386702, 8.592968], [4.082124, 6.372163, 8.561864], [9.308798, -1.157194, 8.570454], [10.75776, 3.254307, 6.574454], [4.395678, 4.385462, 6.227617], [6.756782, 2.585285, 6.595276], [9.095525, 0.923762, 6.589786], [2.603235, 2.015392, 6.592521], [4.69023, -0.657399, 17.204487], [10.516018, 5.246282, 16.868018], [7.580136, -0.527306, 17.19554], [1.830861, -0.560922, 17.194647], [7.538022, 5.216293, 17.19414], [6.102521, 0.890819, 19.191108], [9.04364, -2.078508, 19.201324], [6.14877, 6.704907, 19.284796], [9.088558, 3.826028, 19.183355], [9.104221, 6.68178, 19.187479], [5.859271, 2.917753, 0.012597], [7.623869, 5.247665, 21.278158], [4.696661, -0.575402, 21.273002], [8.766651, 5.830065, 0.01707], [5.839299, 0.005488, 0.009242], [7.360545, 4.360349, 2.101988], [4.353955, -1.43055, 2.102635], [4.380035, 1.422885, 2.108353], [7.311741, -1.444731, 2.004185], [4.417633, 7.338553, 2.086441], [8.767115, 5.906131, 4.084977], [5.918304, 0.02474, 4.097598], [11.634014, 5.836752, 4.079394], [5.86936, 5.783428, 4.089848], [2.93949, 0.014363, 4.453996], [8.525111, 4.973349, 14.695831], [5.076552, 0.340123, 14.725163], [7.313854, -1.509331, 14.696987], [9.58238, -3.219334, 14.69792], [6.138018, 6.708826, 15.074169], [10.511221, 5.253251, 12.620546], [7.108739, 0.628478, 12.75281], [6.39217, 4.764264, 12.758175], [2.968049, -0.087687, 12.742189], [5.279214, -1.73196, 12.716138], [6.717133, 2.653404, 10.665163], [6.141231, 6.704506, 10.648046], [8.46896, 4.984636, 10.656167], [5.003966, 0.29579, 10.663252], [7.318281, -1.45144, 10.663367], [2.931671, 0.004223, 8.675657], [5.320059, -1.752497, 8.565894], [10.527634, 5.301637, 8.551198], [7.009707, 0.544064, 8.582689], [6.392279, 4.686957, 8.584287], [4.928962, 0.344846, 6.593828], [7.312112, -1.449526, 6.218423], [3.856617, 8.421575, 6.578044], [6.18389, 6.758685, 6.588649], [8.418678, 4.920907, 6.574181]]}, "relaxed_by_dft_angstrom": {"symbols": ["Au", "Au", "Au", "Au", "Au", "Au", "Au", "Au", "Au", "Au", "Au", "Au", "Au", "Au", "Au", "Au", "Au", "Au", "Au", "Au", "Au", "Au", "Au", "Au", "Au", "Au", "Au", "Au", "Au", "Au", "Au", "Au", "Au", "Au", "Au", "Au", "Au", "Au", "Au", "Au", "Au", "Au", "Au", "Au", "Au", "Au", "Au", "Au", "Au", "Au", "Au", "Au", "Au", "Au", "Au", "Au", "Au", "Au", "Au", "Au", "Au", "Au", "Au", "Au", "Au", "Au", "Au", "Au", "Au", "Au", "Au", "Au", "Au", "Au", "Au", "Au", "Au", "Au", "Au", "Au", "Pt", "Au", "Au", "Au", "Au", "Au", "Au", "Au", "Au", "Au", "Au", "Au", "Au", "Au", "Au", "Au", "Au", "Au", "Au", "Au"], "cell": [[8.748961, -2.91632, 0.0], [2.91632, 8.748961, 0.0], [1.749792, -0.583264, 21.268301]], "positions": [[10.549435, 2.263022, 17.191822], [4.684361, 2.330343, 16.851332], [4.689232, 5.310423, 17.206462], [7.668049, 2.327686, 17.206922], [10.450653, -0.589588, 17.206665], [11.943722, 3.814507, 19.186708], [6.135604, 3.746133, 19.206038], [9.065582, 0.872617, 19.285579], [3.248292, 0.917888, 19.188634], [3.279879, 3.773265, 19.192664], [0.024135, 0.007018, 0.009497], [10.536899, -0.579946, 21.279895], [10.533206, 2.342986, 21.271428], [2.935207, 2.913327, 0.021487], [2.929064, 5.839, 0.010727], [1.525647, 1.44794, 2.101287], [10.186959, 1.486764, 2.103351], [10.215301, 4.341045, 2.100633], [4.399807, 4.384304, 2.005786], [7.330333, 1.504801, 2.088735], [2.930928, 2.990538, 4.092931], [3.007028, 5.856021, 4.087011], [5.80001, 2.920254, 4.087927], [8.781391, -0.046797, 4.08833], [8.764741, 2.924218, 4.450248], [2.686106, 1.933879, 14.724247], [10.786796, 3.265191, 14.698346], [4.278168, 4.328549, 14.726009], [6.679261, 2.731653, 14.72489], [9.055793, 0.872623, 15.073046], [4.680175, 2.335639, 12.657263], [4.082579, 6.411195, 12.721747], [9.357205, -1.179927, 12.720403], [8.751676, 2.943092, 12.702745], [10.999742, 1.137374, 12.755135], [9.6344, -3.216482, 10.657884], [9.057958, 0.873797, 10.648101], [2.633089, 2.035722, 10.669162], [10.807227, 3.217644, 10.656706], [4.367695, 4.386245, 10.673574], [8.764263, 2.933136, 8.66349], [2.385255, 4.08161, 8.585409], [4.690153, 2.386702, 8.592968], [4.082124, 6.372163, 8.561864], [9.308798, -1.157194, 8.570454], [10.75776, 3.254307, 6.574454], [4.395678, 4.385462, 6.227617], [6.756782, 2.585285, 6.595276], [9.095525, 0.923762, 6.589786], [2.603235, 2.015392, 6.592521], [4.69023, -0.657399, 17.204487], [10.516018, 5.246282, 16.868018], [7.580136, -0.527306, 17.19554], [1.830861, -0.560922, 17.194647], [7.538022, 5.216293, 17.19414], [6.102521, 0.890819, 19.191108], [9.04364, -2.078508, 19.201324], [6.14877, 6.704907, 19.284796], [9.088558, 3.826028, 19.183355], [9.104221, 6.68178, 19.187479], [5.859271, 2.917753, 0.012597], [7.623869, 5.247665, 21.278158], [4.696661, -0.575402, 21.273002], [8.766651, 5.830065, 0.01707], [5.839299, 0.005488, 0.009242], [7.360545, 4.360349, 2.101988], [4.353955, -1.43055, 2.102635], [4.380035, 1.422885, 2.108353], [7.311741, -1.444731, 2.004185], [4.417633, 7.338553, 2.086441], [8.767115, 5.906131, 4.084977], [5.918304, 0.02474, 4.097598], [11.634014, 5.836752, 4.079394], [5.86936, 5.783428, 4.089848], [2.93949, 0.014363, 4.453996], [8.525111, 4.973349, 14.695831], [5.076552, 0.340123, 14.725163], [7.313854, -1.509331, 14.696987], [9.58238, -3.219334, 14.69792], [6.138018, 6.708826, 15.074169], [10.511221, 5.253251, 12.620546], [7.108739, 0.628478, 12.75281], [6.39217, 4.764264, 12.758175], [2.968049, -0.087687, 12.742189], [5.279214, -1.73196, 12.716138], [6.717133, 2.653404, 10.665163], [6.141231, 6.704506, 10.648046], [8.46896, 4.984636, 10.656167], [5.003966, 0.29579, 10.663252], [7.318281, -1.45144, 10.663367], [2.931671, 0.004223, 8.675657], [5.320059, -1.752497, 8.565894], [10.527634, 5.301637, 8.551198], [7.009707, 0.544064, 8.582689], [6.392279, 4.686957, 8.584287], [4.928962, 0.344846, 6.593828], [7.312112, -1.449526, 6.218423], [3.856617, 8.421575, 6.578044], [6.18389, 6.758685, 6.588649], [8.418678, 4.920907, 6.574181]]}}, {"cell": "Σ5(100) twist boundary with one Pt", "site": "in place of one Au, 0.0 Å from site 4, with like sites only 2.85 Å apart, 12 neighbours at 2.84–3.08 Å and the next at 4.10", "energy_from_the_grain_eV": 0.045, "k_mesh": [4, 4, 2], "energy_eV": -1315720.1295104257, "stress_GPa": [[2.0927, -0.0575, 0.0364], [-0.0575, 2.0152, 0.0016], [0.0364, 0.0016, 0.3792]], "total_site_moment_bohr_magnetons": 0.0, "start_made_by": "relaxation in the learned potential PET-OMat", "start_angstrom": {"symbols": ["Au", "Au", "Au", "Au", "Au", "Au", "Au", "Au", "Au", "Au", "Au", "Au", "Au", "Au", "Au", "Au", "Au", "Au", "Au", "Au", "Au", "Au", "Au", "Au", "Au", "Au", "Au", "Au", "Au", "Au", "Au", "Pt", "Au", "Au", "Au", "Au", "Au", "Au", "Au", "Au", "Au", "Au", "Au", "Au", "Au", "Au", "Au", "Au", "Au", "Au", "Au", "Au", "Au", "Au", "Au", "Au", "Au", "Au", "Au", "Au", "Au", "Au", "Au", "Au", "Au", "Au", "Au", "Au", "Au", "Au", "Au", "Au", "Au", "Au", "Au", "Au", "Au", "Au", "Au", "Au", "Au", "Au", "Au", "Au", "Au", "Au", "Au", "Au", "Au", "Au", "Au", "Au", "Au", "Au", "Au", "Au", "Au", "Au", "Au", "Au"], "cell": [[8.748961, -2.91632, 0.0], [2.91632, 8.748961, 0.0], [1.749792, -0.583264, 21.268301]], "positions": [[10.474552, 2.287267, 17.207682], [4.671482, 2.351931, 16.83167], [4.622186, 5.321882, 17.198827], [7.621192, 2.34347, 17.220311], [10.413059, -0.590209, 17.189075], [11.895481, 3.818511, 19.197017], [6.08669, 3.760909, 19.198586], [9.029814, 0.875155, 19.288617], [3.208351, 0.93249, 19.18684], [3.233681, 3.77937, 19.182047], [-0.006805, 0.009829, 0.00933], [10.506884, -0.575172, 21.281022], [10.496989, 2.347826, 21.274571], [2.904196, 2.921814, 0.017112], [2.891926, 5.841504, 0.011996], [1.503695, 1.450697, 2.101613], [10.16405, 1.487942, 2.103113], [10.188354, 4.344465, 2.104396], [4.378853, 4.384059, 2.005346], [7.309881, 1.508805, 2.091751], [2.916895, 2.99216, 4.088983], [2.987588, 5.856042, 4.08115], [5.78738, 2.913574, 4.097245], [8.767761, -0.046938, 4.093317], [8.761977, 2.925848, 4.457403], [2.725787, 1.983878, 14.725734], [10.919361, 3.237959, 14.717001], [4.386848, 4.343229, 14.684876], [6.702665, 2.671068, 14.704363], [9.066162, 0.886078, 15.072656], [4.697995, 2.295535, 12.642979], [4.156366, 6.402495, 12.694854], [9.41946, -1.101273, 12.744241], [8.771118, 2.889304, 12.727516], [11.089377, 1.196451, 12.732558], [9.681482, -3.222907, 10.669066], [9.08794, 0.876532, 10.647862], [2.659153, 2.041022, 10.660879], [10.863114, 3.201872, 10.655157], [4.416951, 4.390253, 10.677754], [8.799167, 2.926968, 8.67719], [2.42162, 4.076777, 8.567501], [4.715214, 2.38441, 8.60511], [4.112779, 6.37213, 8.542013], [9.339074, -1.163211, 8.587835], [10.771228, 3.261137, 6.579434], [4.398355, 4.386115, 6.21995], [6.780407, 2.597915, 6.597508], [9.112425, 0.919634, 6.593378], [2.616475, 2.010975, 6.587709], [4.635073, -0.646707, 17.208183], [10.510423, 5.253176, 16.849942], [7.537931, -0.512071, 17.202386], [1.78363, -0.567334, 17.221004], [7.491251, 5.240302, 17.187308], [6.060921, 0.899226, 19.19096], [9.004243, -2.066289, 19.203825], [6.111087, 6.705917, 19.288345], [9.03673, 3.847755, 19.192509], [9.066665, 6.693124, 19.187484], [5.825562, 2.923028, 0.010311], [7.587864, 5.256828, 21.281986], [4.665121, -0.566951, 21.27196], [8.734857, 5.837738, 0.021363], [5.809312, 0.010153, 0.014741], [7.334403, 4.362205, 2.104299], [4.331786, -1.429131, 2.103164], [4.359136, 1.426556, 2.106776], [7.293984, -1.445288, 2.006826], [4.393009, 7.344159, 2.084858], [8.74306, 5.906568, 4.09124], [5.905956, 0.018421, 4.090026], [11.615195, 5.835123, 4.085774], [5.844907, 5.78464, 4.085843], [2.934566, 0.015292, 4.448959], [8.557862, 4.90366, 14.729495], [5.073216, 0.310092, 14.72866], [7.336912, -1.521098, 14.711431], [9.650013, -3.202607, 14.681346], [6.122753, 6.703824, 15.048984], [10.564815, 5.227469, 12.643639], [7.10097, 0.573084, 12.738017], [6.455019, 4.74388, 12.749238], [2.970191, -0.09102, 12.735063], [5.29628, -1.754702, 12.733091], [6.746205, 2.632336, 10.663245], [6.163723, 6.694833, 10.6496], [8.49171, 4.964079, 10.660879], [5.023566, 0.272974, 10.652567], [7.353627, -1.453312, 10.662856], [2.957323, -1.7e-05, 8.661235], [5.328523, -1.76038, 8.581289], [10.555193, 5.297919, 8.580045], [7.032928, 0.536247, 8.56513], [6.405148, 4.681636, 8.569365], [4.948255, 0.360423, 6.591813], [7.312757, -1.449876, 6.226454], [3.864943, 8.427258, 6.576188], [6.214121, 6.764867, 6.574138], [8.450973, 4.92619, 6.590374]]}, "relaxed_by_dft_angstrom": {"symbols": ["Au", "Au", "Au", "Au", "Au", "Au", "Au", "Au", "Au", "Au", "Au", "Au", "Au", "Au", "Au", "Au", "Au", "Au", "Au", "Au", "Au", "Au", "Au", "Au", "Au", "Au", "Au", "Au", "Au", "Au", "Au", "Pt", "Au", "Au", "Au", "Au", "Au", "Au", "Au", "Au", "Au", "Au", "Au", "Au", "Au", "Au", "Au", "Au", "Au", "Au", "Au", "Au", "Au", "Au", "Au", "Au", "Au", "Au", "Au", "Au", "Au", "Au", "Au", "Au", "Au", "Au", "Au", "Au", "Au", "Au", "Au", "Au", "Au", "Au", "Au", "Au", "Au", "Au", "Au", "Au", "Au", "Au", "Au", "Au", "Au", "Au", "Au", "Au", "Au", "Au", "Au", "Au", "Au", "Au", "Au", "Au", "Au", "Au", "Au", "Au"], "cell": [[8.748961, -2.91632, 0.0], [2.91632, 8.748961, 0.0], [1.749792, -0.583264, 21.268301]], "positions": [[10.474552, 2.287267, 17.207682], [4.671482, 2.351931, 16.83167], [4.622186, 5.321882, 17.198827], [7.621192, 2.34347, 17.220311], [10.413059, -0.590209, 17.189075], [11.895481, 3.818511, 19.197017], [6.08669, 3.760909, 19.198586], [9.029814, 0.875155, 19.288617], [3.208351, 0.93249, 19.18684], [3.233681, 3.77937, 19.182047], [-0.006805, 0.009829, 0.00933], [10.506884, -0.575172, 21.281022], [10.496989, 2.347826, 21.274571], [2.904196, 2.921814, 0.017112], [2.891926, 5.841504, 0.011996], [1.503695, 1.450697, 2.101613], [10.16405, 1.487942, 2.103113], [10.188354, 4.344465, 2.104396], [4.378853, 4.384059, 2.005346], [7.309881, 1.508805, 2.091751], [2.916895, 2.99216, 4.088983], [2.987588, 5.856042, 4.08115], [5.78738, 2.913574, 4.097245], [8.767761, -0.046938, 4.093317], [8.761977, 2.925848, 4.457403], [2.725787, 1.983878, 14.725734], [10.919361, 3.237959, 14.717001], [4.386848, 4.343229, 14.684876], [6.702665, 2.671068, 14.704363], [9.066162, 0.886078, 15.072656], [4.697995, 2.295535, 12.642979], [4.156366, 6.402495, 12.694854], [9.41946, -1.101273, 12.744241], [8.771118, 2.889304, 12.727516], [11.089377, 1.196451, 12.732558], [9.681482, -3.222907, 10.669066], [9.08794, 0.876532, 10.647862], [2.659153, 2.041022, 10.660879], [10.863114, 3.201872, 10.655157], [4.416951, 4.390253, 10.677754], [8.799167, 2.926968, 8.67719], [2.42162, 4.076777, 8.567501], [4.715214, 2.38441, 8.60511], [4.112779, 6.37213, 8.542013], [9.339074, -1.163211, 8.587835], [10.771228, 3.261137, 6.579434], [4.398355, 4.386115, 6.21995], [6.780407, 2.597915, 6.597508], [9.112425, 0.919634, 6.593378], [2.616475, 2.010975, 6.587709], [4.635073, -0.646707, 17.208183], [10.510423, 5.253176, 16.849942], [7.537931, -0.512071, 17.202386], [1.78363, -0.567334, 17.221004], [7.491251, 5.240302, 17.187308], [6.060921, 0.899226, 19.19096], [9.004243, -2.066289, 19.203825], [6.111087, 6.705917, 19.288345], [9.03673, 3.847755, 19.192509], [9.066665, 6.693124, 19.187484], [5.825562, 2.923028, 0.010311], [7.587864, 5.256828, 21.281986], [4.665121, -0.566951, 21.27196], [8.734857, 5.837738, 0.021363], [5.809312, 0.010153, 0.014741], [7.334403, 4.362205, 2.104299], [4.331786, -1.429131, 2.103164], [4.359136, 1.426556, 2.106776], [7.293984, -1.445288, 2.006826], [4.393009, 7.344159, 2.084858], [8.74306, 5.906568, 4.09124], [5.905956, 0.018421, 4.090026], [11.615195, 5.835123, 4.085774], [5.844907, 5.78464, 4.085843], [2.934566, 0.015292, 4.448959], [8.557862, 4.90366, 14.729495], [5.073216, 0.310092, 14.72866], [7.336912, -1.521098, 14.711431], [9.650013, -3.202607, 14.681346], [6.122753, 6.703824, 15.048984], [10.564815, 5.227469, 12.643639], [7.10097, 0.573084, 12.738017], [6.455019, 4.74388, 12.749238], [2.970191, -0.09102, 12.735063], [5.29628, -1.754702, 12.733091], [6.746205, 2.632336, 10.663245], [6.163723, 6.694833, 10.6496], [8.49171, 4.964079, 10.660879], [5.023566, 0.272974, 10.652567], [7.353627, -1.453312, 10.662856], [2.957323, -1.7e-05, 8.661235], [5.328523, -1.76038, 8.581289], [10.555193, 5.297919, 8.580045], [7.032928, 0.536247, 8.56513], [6.405148, 4.681636, 8.569365], [4.948255, 0.360423, 6.591813], [7.312757, -1.449876, 6.226454], [3.864943, 8.427258, 6.576188], [6.214121, 6.764867, 6.574138], [8.450973, 4.92619, 6.590374]]}}, {"cell": "Σ5(100) twist boundary with one Pt", "site": "in place of one Au, 0.1 Å from site 1, with like sites only 2.70 Å apart, 10 neighbours at 2.68–2.94 Å and the next at 3.83", "energy_from_the_grain_eV": 0.111, "k_mesh": [4, 4, 2], "energy_eV": -1315720.063537956, "stress_GPa": [[2.0881, -0.0236, 0.013], [-0.0236, 1.9842, -0.0578], [0.013, -0.0578, 0.3841]], "total_site_moment_bohr_magnetons": 0.0, "start_made_by": "relaxation in the learned potential PET-OMat", "start_angstrom": {"symbols": ["Au", "Au", "Au", "Au", "Au", "Au", "Au", "Au", "Au", "Au", "Au", "Au", "Au", "Au", "Au", "Au", "Au", "Au", "Au", "Au", "Pt", "Au", "Au", "Au", "Au", "Au", "Au", "Au", "Au", "Au", "Au", "Au", "Au", "Au", "Au", "Au", "Au", "Au", "Au", "Au", "Au", "Au", "Au", "Au", "Au", "Au", "Au", "Au", "Au", "Au", "Au", "Au", "Au", "Au", "Au", "Au", "Au", "Au", "Au", "Au", "Au", "Au", "Au", "Au", "Au", "Au", "Au", "Au", "Au", "Au", "Au", "Au", "Au", "Au", "Au", "Au", "Au", "Au", "Au", "Au", "Au", "Au", "Au", "Au", "Au", "Au", "Au", "Au", "Au", "Au", "Au", "Au", "Au", "Au", "Au", "Au", "Au", "Au", "Au", "Au"], "cell": [[8.748961, -2.91632, 0.0], [2.91632, 8.748961, 0.0], [1.749792, -0.583264, 21.268301]], "positions": [[10.54697, 2.24932, 17.210976], [4.686633, 2.322116, 16.850894], [4.693582, 5.288386, 17.22273], [7.670816, 2.31317, 17.214422], [10.461257, -0.623268, 17.217752], [11.950324, 3.786409, 19.213943], [6.148733, 3.71953, 19.208805], [9.08261, 0.845785, 19.302308], [3.268161, 0.880045, 19.191212], [3.288089, 3.738314, 19.190093], [0.050619, -0.033201, 0.042578], [10.566309, -0.625293, 21.289792], [10.551604, 2.295973, 21.294981], [2.960859, 2.868496, 0.007934], [2.943773, 5.796541, 0.006255], [1.562519, 1.38238, 2.109444], [10.221834, 1.408297, 2.09942], [10.226873, 4.280721, 2.099114], [4.425302, 4.349657, 1.99378], [7.392392, 1.463971, 2.133597], [3.014276, 2.918619, 3.990281], [2.974607, 5.737542, 4.081441], [5.806285, 2.884918, 4.088424], [8.923476, -0.149715, 4.157612], [8.731215, 2.922919, 4.441285], [2.676222, 2.02086, 14.712463], [10.831115, 3.272017, 14.723861], [4.329146, 4.350725, 14.71856], [6.676353, 2.69202, 14.725253], [9.051963, 0.878381, 15.08409], [4.667355, 2.360603, 12.637155], [4.12915, 6.440928, 12.738355], [9.342725, -1.088637, 12.737006], [8.737008, 2.90791, 12.716619], [11.033252, 1.215199, 12.731893], [9.624581, -3.162336, 10.64067], [9.03594, 0.914397, 10.635633], [2.603023, 2.101409, 10.643096], [10.801555, 3.24654, 10.640665], [4.360671, 4.423909, 10.652229], [8.749151, 2.978333, 8.661505], [2.370205, 4.133115, 8.525936], [4.634087, 2.421463, 8.558269], [4.055776, 6.417902, 8.548407], [9.295728, -1.086778, 8.555303], [10.736304, 3.34775, 6.542966], [4.341726, 4.365136, 6.177192], [6.716273, 2.6528, 6.612764], [9.034484, 1.012952, 6.585789], [2.519561, 2.086297, 6.483304], [4.711933, -0.67479, 17.206207], [10.517036, 5.23956, 16.855762], [7.610792, -0.553749, 17.225485], [1.825796, -0.599958, 17.221574], [7.55137, 5.209743, 17.220601], [6.124828, 0.861005, 19.199891], [9.064572, -2.105646, 19.235475], [6.163561, 6.683203, 19.299672], [9.102004, 3.799175, 19.204059], [9.125331, 6.65748, 19.206255], [5.883835, 2.880339, 0.024043], [7.644346, 5.213635, 21.29051], [4.726269, -0.615514, 21.281171], [8.789362, 5.801382, 0.041741], [5.873237, -0.023537, 0.048387], [7.368885, 4.330204, 2.113258], [4.385126, -1.458699, 2.121116], [4.429228, 1.376904, 2.112051], [7.363811, -1.474494, 2.037367], [4.437851, 7.27623, 2.101806], [8.789709, 5.877885, 4.079825], [6.019359, -0.012715, 4.121858], [11.633163, 5.717263, 4.08627], [5.881591, 5.774191, 4.09931], [2.956705, 0.030149, 4.427432], [8.507941, 4.93966, 14.71186], [5.000874, 0.353013, 14.722201], [7.248549, -1.479934, 14.716383], [9.593247, -3.140459, 14.726693], [6.133634, 6.711387, 15.08532], [10.50409, 5.279125, 12.636485], [7.044358, 0.608603, 12.733987], [6.423349, 4.742045, 12.738064], [2.90543, -0.010801, 12.717152], [5.202704, -1.704565, 12.730119], [6.697219, 2.668668, 10.641235], [6.116387, 6.745363, 10.635436], [8.437771, 5.01383, 10.647046], [4.963286, 0.327552, 10.642717], [7.290182, -1.407276, 10.649514], [2.916159, 0.073877, 8.640802], [5.278037, -1.703351, 8.552751], [10.499578, 5.351331, 8.570546], [6.966665, 0.582025, 8.558729], [6.343508, 4.728441, 8.569681], [4.89539, 0.405449, 6.548686], [7.307198, -1.454622, 6.237199], [3.842995, 8.484975, 6.597316], [6.142745, 6.804079, 6.575673], [8.376827, 4.969581, 6.583578]]}, "relaxed_by_dft_angstrom": {"symbols": ["Au", "Au", "Au", "Au", "Au", "Au", "Au", "Au", "Au", "Au", "Au", "Au", "Au", "Au", "Au", "Au", "Au", "Au", "Au", "Au", "Pt", "Au", "Au", "Au", "Au", "Au", "Au", "Au", "Au", "Au", "Au", "Au", "Au", "Au", "Au", "Au", "Au", "Au", "Au", "Au", "Au", "Au", "Au", "Au", "Au", "Au", "Au", "Au", "Au", "Au", "Au", "Au", "Au", "Au", "Au", "Au", "Au", "Au", "Au", "Au", "Au", "Au", "Au", "Au", "Au", "Au", "Au", "Au", "Au", "Au", "Au", "Au", "Au", "Au", "Au", "Au", "Au", "Au", "Au", "Au", "Au", "Au", "Au", "Au", "Au", "Au", "Au", "Au", "Au", "Au", "Au", "Au", "Au", "Au", "Au", "Au", "Au", "Au", "Au", "Au"], "cell": [[8.748961, -2.91632, 0.0], [2.91632, 8.748961, 0.0], [1.749792, -0.583264, 21.268301]], "positions": [[10.549291, 2.248599, 17.208143], [4.691398, 2.324609, 16.851192], [4.69533, 5.289282, 17.223733], [7.67367, 2.31773, 17.213971], [10.463442, -0.624612, 17.216983], [11.952266, 3.782621, 19.210125], [6.15027, 3.717142, 19.210182], [9.082263, 0.845156, 19.297761], [3.272058, 0.882132, 19.189695], [3.288856, 3.739104, 19.193193], [0.052478, -0.03113, 0.033581], [10.56124, -0.625187, 21.285341], [10.549438, 2.295824, 21.289398], [2.959735, 2.870456, 0.01044], [2.947206, 5.797903, 0.010568], [1.563205, 1.391757, 2.112895], [10.220725, 1.418891, 2.092587], [10.226577, 4.28287, 2.09869], [4.423245, 4.346071, 2.002683], [7.380887, 1.469022, 2.132212], [2.984817, 2.944343, 4.015552], [2.990295, 5.7583, 4.08384], [5.782186, 2.879253, 4.095959], [8.896851, -0.12746, 4.136515], [8.73494, 2.914763, 4.438393], [2.6802, 2.021667, 14.713403], [10.831784, 3.275715, 14.721556], [4.327429, 4.354455, 14.719907], [6.676218, 2.694724, 14.724463], [9.054894, 0.881884, 15.084432], [4.668159, 2.365286, 12.639296], [4.125848, 6.442504, 12.736737], [9.340782, -1.086313, 12.739795], [8.733336, 2.910827, 12.71622], [11.030059, 1.21631, 12.734373], [9.620823, -3.162546, 10.641898], [9.035517, 0.912623, 10.639428], [2.605678, 2.098517, 10.648348], [10.795749, 3.247064, 10.640323], [4.358359, 4.42519, 10.654186], [8.745946, 2.972094, 8.658715], [2.370256, 4.12328, 8.537527], [4.645643, 2.422574, 8.556516], [4.056559, 6.413335, 8.552108], [9.290934, -1.096754, 8.559412], [10.735217, 3.330812, 6.549253], [4.348768, 4.370233, 6.185706], [6.733704, 2.637656, 6.601992], [9.055903, 0.994146, 6.583664], [2.53931, 2.062876, 6.505183], [4.717618, -0.673081, 17.206154], [10.52103, 5.242444, 16.851352], [7.613718, -0.548021, 17.220689], [1.833597, -0.599859, 17.219186], [7.552414, 5.211651, 17.220164], [6.127901, 0.859271, 19.20199], [9.06362, -2.112032, 19.223169], [6.166989, 6.67978, 19.299139], [9.103972, 3.80224, 19.200329], [9.127678, 6.658634, 19.203979], [5.883063, 2.879362, 0.026336], [7.643463, 5.209473, 21.292252], [4.724477, -0.616083, 21.281716], [8.788958, 5.799731, 0.035312], [5.871203, -0.022181, 0.043286], [7.370246, 4.325768, 2.115679], [4.381938, -1.460475, 2.115524], [4.412435, 1.381596, 2.117337], [7.359661, -1.477846, 2.024733], [4.43573, 7.282346, 2.100847], [8.792353, 5.876899, 4.078991], [6.002458, -0.018031, 4.111389], [11.63615, 5.737352, 4.082635], [5.890836, 5.769769, 4.099401], [2.959366, 0.031527, 4.430571], [8.50769, 4.939008, 14.711216], [5.001777, 0.355727, 14.721237], [7.245145, -1.479778, 14.715926], [9.594107, -3.136796, 14.726581], [6.13553, 6.715132, 15.085984], [10.501362, 5.281285, 12.635079], [7.043362, 0.609543, 12.735137], [6.42023, 4.746799, 12.737324], [2.902322, -0.00805, 12.719138], [5.198637, -1.703481, 12.730327], [6.695307, 2.670331, 10.641915], [6.114468, 6.747486, 10.635228], [8.4342, 5.012571, 10.644689], [4.961276, 0.330661, 10.644756], [7.284384, -1.407624, 10.653649], [2.914647, 0.069618, 8.64358], [5.279204, -1.705873, 8.557357], [10.498869, 5.346994, 8.568172], [6.973789, 0.581905, 8.563276], [6.344048, 4.724709, 8.56529], [4.90905, 0.392612, 6.555109], [7.308285, -1.450665, 6.235871], [3.84068, 8.468433, 6.593145], [6.149215, 6.800943, 6.577019], [8.382095, 4.964445, 6.581115]]}}, {"cell": "Σ5(100) twist boundary with one Pt", "site": "interstitial, 10 neighbours at 2.64–3.12 Å and the next at 3.72", "energy_from_the_grain_eV": 0.663, "k_mesh": [4, 4, 2], "energy_eV": -1328882.9537973048, "stress_GPa": [[0.0385, -0.2332, -0.3719], [-0.2332, -0.0332, -0.1562], [-0.3719, -0.1562, -1.0692]], "total_site_moment_bohr_magnetons": 0.0, "start_made_by": "relaxation in the learned potential PET-OMat", "start_angstrom": {"symbols": ["Au", "Au", "Au", "Au", "Au", "Au", "Au", "Au", "Au", "Au", "Au", "Au", "Au", "Au", "Au", "Au", "Au", "Au", "Au", "Au", "Au", "Au", "Au", "Au", "Au", "Au", "Au", "Au", "Au", "Au", "Au", "Au", "Au", "Au", "Au", "Au", "Au", "Au", "Au", "Au", "Au", "Au", "Au", "Au", "Au", "Au", "Au", "Au", "Au", "Au", "Au", "Au", "Au", "Au", "Au", "Au", "Au", "Au", "Au", "Au", "Au", "Au", "Au", "Au", "Au", "Au", "Au", "Au", "Au", "Au", "Au", "Au", "Au", "Au", "Au", "Au", "Au", "Au", "Au", "Au", "Au", "Au", "Au", "Au", "Au", "Au", "Au", "Au", "Au", "Au", "Au", "Au", "Au", "Au", "Au", "Au", "Au", "Au", "Au", "Au", "Pt"], "cell": [[8.748961, -2.91632, 0.0], [2.91632, 8.748961, 0.0], [1.749792, -0.583264, 21.268301]], "positions": [[10.787175, 2.447606, 17.299671], [4.813939, 2.384661, 17.212103], [4.900698, 5.364796, 17.326412], [7.950067, 2.506836, 17.246924], [10.726425, -0.418293, 17.216979], [12.204105, 3.981383, 19.204057], [6.3748, 3.882754, 19.309246], [9.268288, 0.975061, 19.324098], [3.398671, 0.965653, 19.233393], [3.453632, 3.886982, 19.312329], [0.198552, 0.115686, 0.019305], [10.696119, -0.496507, 21.326131], [10.724606, 2.429209, 21.305153], [3.093364, 2.994198, 0.054969], [3.125653, 5.965395, 0.027115], [1.676538, 1.511019, 2.092297], [10.34814, 1.575585, 2.126516], [10.375851, 4.41156, 2.103389], [4.514913, 4.464239, 2.01827], [7.468358, 1.560705, 2.109283], [3.045653, 3.026324, 4.09501], [3.156175, 5.944042, 4.133363], [5.905106, 3.008489, 4.046218], [8.916517, -0.011742, 4.049552], [8.827774, 2.913052, 4.398038], [2.447302, 1.627935, 14.65873], [10.380831, 3.343433, 14.755374], [3.537534, 4.201478, 15.148759], [6.31623, 3.729336, 15.291639], [9.227726, 0.795059, 15.000703], [4.787748, 2.33369, 13.215559], [3.83759, 6.170158, 12.668977], [9.170193, -1.263413, 12.606111], [8.495326, 2.774249, 12.81542], [10.939885, 0.96492, 12.714193], [9.443061, -3.370959, 10.492842], [8.906964, 0.801405, 10.643714], [2.449908, 1.927359, 10.623448], [10.671518, 3.03445, 10.61954], [4.240103, 4.146602, 10.701957], [8.662497, 2.810078, 8.609838], [2.259469, 3.925873, 8.563401], [4.55558, 2.288047, 8.538989], [3.947861, 6.193241, 8.502129], [9.170294, -1.259822, 8.46653], [10.676019, 3.117198, 6.533396], [4.384848, 4.309073, 6.226943], [6.658107, 2.455436, 6.55726], [8.981878, 0.853112, 6.577216], [2.475382, 1.91752, 6.499716], [4.986276, -0.485312, 17.255322], [10.656982, 5.352416, 16.944538], [7.872659, -0.46287, 17.280975], [2.099564, -0.414254, 17.003689], [7.788077, 5.395115, 17.249385], [6.349086, 1.011559, 19.301898], [9.270474, -1.966689, 19.16439], [6.354384, 6.851041, 19.251888], [9.313582, 3.92076, 19.247521], [9.304258, 6.790767, 19.245763], [6.048504, 3.017265, 0.070927], [7.807267, 5.350946, 21.317105], [4.870516, -0.502282, 21.299878], [8.953455, 5.920252, 0.022588], [6.022152, 0.090944, 0.035803], [7.524013, 4.432809, 2.092143], [4.514636, -1.347787, 2.130762], [4.522546, 1.486104, 2.119744], [7.426118, -1.379323, 2.017436], [4.562899, 7.39975, 2.099658], [8.891462, 5.932159, 4.092583], [6.045899, 0.108438, 4.148882], [11.745421, 5.924299, 4.050526], [6.018487, 5.819834, 4.066591], [2.993766, -0.002529, 4.41617], [8.395681, 5.315292, 14.58125], [4.439644, -0.333674, 14.575692], [7.366679, -1.458196, 14.748736], [9.388894, -3.393733, 14.658841], [5.582336, 6.393673, 14.853407], [10.359186, 5.157295, 12.547096], [6.84198, 0.464229, 12.70839], [6.303599, 4.643163, 12.627219], [2.63029, -0.2426, 12.505617], [5.114528, -1.826312, 12.366641], [6.572707, 2.518439, 10.704633], [5.936028, 6.542174, 10.495213], [8.355046, 4.796736, 10.549007], [4.789741, 0.326957, 10.641081], [7.207698, -1.519403, 10.525997], [2.821544, -0.071934, 8.618122], [5.209164, -1.858389, 8.530975], [10.380868, 5.174838, 8.473966], [6.864187, 0.48504, 8.575335], [6.288669, 4.527546, 8.535235], [4.837779, 0.228421, 6.565813], [7.282233, -1.506073, 6.218624], [3.766272, 8.268995, 6.551578], [6.089939, 6.672981, 6.604969], [8.302208, 4.820811, 6.492005], [6.523893, 1.094979, 15.401017]]}, "relaxed_by_dft_angstrom": {"symbols": ["Au", "Au", "Au", "Au", "Au", "Au", "Au", "Au", "Au", "Au", "Au", "Au", "Au", "Au", "Au", "Au", "Au", "Au", "Au", "Au", "Au", "Au", "Au", "Au", "Au", "Au", "Au", "Au", "Au", "Au", "Au", "Au", "Au", "Au", "Au", "Au", "Au", "Au", "Au", "Au", "Au", "Au", "Au", "Au", "Au", "Au", "Au", "Au", "Au", "Au", "Au", "Au", "Au", "Au", "Au", "Au", "Au", "Au", "Au", "Au", "Au", "Au", "Au", "Au", "Au", "Au", "Au", "Au", "Au", "Au", "Au", "Au", "Au", "Au", "Au", "Au", "Au", "Au", "Au", "Au", "Au", "Au", "Au", "Au", "Au", "Au", "Au", "Au", "Au", "Au", "Au", "Au", "Au", "Au", "Au", "Au", "Au", "Au", "Au", "Au", "Pt"], "cell": [[8.748961, -2.91632, 0.0], [2.91632, 8.748961, 0.0], [1.749792, -0.583264, 21.268301]], "positions": [[10.765813, 2.429482, 17.291462], [4.814607, 2.386148, 17.237124], [4.890302, 5.370128, 17.325529], [7.938807, 2.505793, 17.249734], [10.708073, -0.436624, 17.217271], [12.182957, 3.967259, 19.207794], [6.365649, 3.878087, 19.309236], [9.258537, 0.976774, 19.315545], [3.391493, 0.967716, 19.242947], [3.444774, 3.88227, 19.312665], [0.195322, 0.101893, 0.031946], [10.693193, -0.498297, 21.32223], [10.713794, 2.436429, 21.301253], [3.098934, 2.992605, 0.055257], [3.121236, 5.965054, 0.028175], [1.678665, 1.509976, 2.09083], [10.356332, 1.574609, 2.113575], [10.3756, 4.409601, 2.111867], [4.527022, 4.472695, 2.009725], [7.480997, 1.571806, 2.111265], [3.054569, 3.022004, 4.082072], [3.151952, 5.938449, 4.136641], [5.90272, 3.013639, 4.039129], [8.934164, -0.00813, 4.053295], [8.833583, 2.919175, 4.387441], [2.443821, 1.641363, 14.65168], [10.413648, 3.360617, 14.752872], [3.526907, 4.182305, 15.160563], [6.286572, 3.718692, 15.277864], [9.225103, 0.818007, 15.006237], [4.754565, 2.329869, 13.135095], [3.856602, 6.181529, 12.665447], [9.184639, -1.263278, 12.597518], [8.541048, 2.768049, 12.779724], [10.938049, 0.984294, 12.711633], [9.446996, -3.369159, 10.498363], [8.91121, 0.787948, 10.628942], [2.487675, 1.939889, 10.632203], [10.659173, 3.04276, 10.618366], [4.25041, 4.165727, 10.696296], [8.639884, 2.809719, 8.6117], [2.257425, 3.93089, 8.561626], [4.558601, 2.289899, 8.525364], [3.943351, 6.189855, 8.520984], [9.182725, -1.262851, 8.482107], [10.663904, 3.116637, 6.541178], [4.376822, 4.30974, 6.223825], [6.656981, 2.443445, 6.541985], [8.983106, 0.848776, 6.582102], [2.480205, 1.920614, 6.497225], [4.958551, -0.497138, 17.252558], [10.676182, 5.354331, 16.96251], [7.860092, -0.460718, 17.271537], [2.078498, -0.428448, 17.027573], [7.775591, 5.389931, 17.240109], [6.337333, 0.99461, 19.301041], [9.262351, -1.972669, 19.175751], [6.346048, 6.846291, 19.254988], [9.301752, 3.931168, 19.24789], [9.302009, 6.790649, 19.240721], [6.046751, 3.012614, 0.063644], [7.807928, 5.359062, 21.311937], [4.867822, -0.504477, 21.300478], [8.959317, 5.927825, 0.034757], [6.030972, 0.088657, 0.039152], [7.521972, 4.443435, 2.090563], [4.52497, -1.347846, 2.133255], [4.531297, 1.480435, 2.112987], [7.442081, -1.374914, 2.029949], [4.569038, 7.40611, 2.114459], [8.896036, 5.934693, 4.09627], [6.062466, 0.112424, 4.15018], [11.745071, 5.922176, 4.066322], [6.018762, 5.825268, 4.071093], [2.999589, 0.000247, 4.409899], [8.408618, 5.278614, 14.589881], [4.416829, -0.305308, 14.586773], [7.357011, -1.476336, 14.74032], [9.394755, -3.377362, 14.659043], [5.588859, 6.382314, 14.854611], [10.367012, 5.156822, 12.546627], [6.867839, 0.473801, 12.709194], [6.328478, 4.642209, 12.632575], [2.640842, -0.230365, 12.501538], [5.126881, -1.81187, 12.401389], [6.573394, 2.520976, 10.698488], [5.955289, 6.547859, 10.506594], [8.350199, 4.814047, 10.549976], [4.808929, 0.315441, 10.634428], [7.204467, -1.531759, 10.530602], [2.819468, -0.067641, 8.625444], [5.204402, -1.85163, 8.529548], [10.374164, 5.173518, 8.470822], [6.867007, 0.474486, 8.56871], [6.279508, 4.529828, 8.52569], [4.833298, 0.226456, 6.561807], [7.284045, -1.515688, 6.230228], [3.763989, 8.264879, 6.565892], [6.081595, 6.676929, 6.60931], [8.289402, 4.818976, 6.492606], [6.510975, 1.08203, 15.3982]]}}], "run_times": ["r²SCAN equation of state in the DFT code (1 atoms): 14 s on 16 vCPUs (Intel Xeon).", "vibrations with the learned potential PET-OMat (108 atoms): 68 s on 16 vCPUs (Intel Xeon).", "search for sites, and vibrations, with the learned potential PET-OMat, 4 runs (96 to 108 atoms): 81 to 234 s each on 16 vCPUs (AMD EPYC, Intel Xeon).", "r²SCAN relaxation, 7 runs (96 to 108 atoms): 136 to 301 s each on 16 vCPUs (AMD EPYC, Intel Xeon).", "search for the boundary's structure with the learned potential PET-OMat, 3 runs (96 to 100 atoms): 54 to 71 s each on 16 vCPUs (AMD EPYC, Intel Xeon).", "r²SCAN relaxation, 8 runs (96 to 101 atoms): 134 to 684 s each on 60 vCPUs (AMD EPYC, Intel Xeon)."]}